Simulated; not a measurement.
{"material": "P in Ti at 600 K", "family": "solutes at the grain boundaries of liners, plugs and other chip metals", "design": {"metal": "Ti", "solute": "P", "kelvin": 600}, "subject": "A solute's segregation to high-angle grain boundaries of a metal", "method": "The DFT code: r²SCAN with PAW at 420 eV and Gaussian smearing of 0.2 eV, extrapolated to none, with spin where the host is Co, and a starting spin on solutes that may keep one. One solute lies in a crystal of 96 to 128 atoms, or at one of three high-angle boundaries in a periodic bicrystal of 80 to 112. The learned potential PET-OMat (or PET-MAD, for Ti, and for O and F in Co, Mo and W) picks up to four sites at each, and DFT relaxes them. The boundaries' widths, the harmonic vibrations and the thermal expansion come from such a potential. White and Coghlan's isotherm combines the sites. Each energy is corrected, from DFT's stress, for the strain that the cell would release if the grain could swell or the boundary widen. The boundary's stiffness is the potential's.", "check_against_measurements": {"summary": "No usable free energy of one solute was found measured in any of these metals, so the checks are on others. On fourteen pairs in Cu, Ni, Al, Pt and Nb, the change between two solutes was 0.28 eV off, against 0.46 for predicting no change, and on ten in Fe it was 0.55 against 0.35, mostly since P and S were 1.1 and 0.7 eV too strong, with nearly every large change in the right direction. The measured values were about 0.6 of ours, so the error grows with the strength. Four pairs in hcp metals were checked, which is too few for a verdict. Ca and Y in Mg (−0.37 and −0.25 eV) were near the −0.32 and −0.27 that we derived from single boundaries' profiles (Mouhib 2024, whose own value from the peak is about −0.16, and Robson 2016). Co and Cr in Zr were too strong by 1.2 and 0.5 eV, against tracer diffusion's −0.07 and 0 (Corvalán Moya 2007), and the cause is unchecked. In an as-grown Ru film, which needn't be at equilibrium, one impurity that segregates in our calculation wasn't enriched at the boundaries (Wang and co-workers). Nothing checks the deepest site or the added volume, and the clean boundaries' energies, which the reports print, failed a check against hot metals, by threefold in W and Mo.", "properties": {"free energy of segregation to the boundaries": {"bar": "unchecked", "least_change_taken_as_resolved": "0.7 eV"}}, "failed": {"a clean boundary's energy": "an error in a change of 0.60 in the logarithm, against a bar of 0.30 and 0.50 for predicting no change"}}, "limits": "Three ordered boundaries stand for a polycrystal's. The sites fill independently, so solutes neither attract nor repel one another, beyond their own images 5 to 10 Å away. Whether the solute would dissolve or precipitate isn't tested. A site is set aside if the boundary rebuilds around it and stays so without the solute. In the small cell one grain can slide about 1 Å towards a solute. Such sites are kept, and their number is rough. A solute with no preference comes out near −0.05 eV, since the sites that are counted can make several monolayers. The boundaries in Ti, hcp Co and Au include twins or other boundaries of low energy, since some that are more general rebuild in the potential. r²SCAN in the DFT code gives hcp Co a fault of −75 mJ/m², against a measured 27 (Korner 1983), and magnetises Pd, which is held nonmagnetic here. The causes are unchecked. A solute with spin starts from one state in each cell, and no lower one is sought. In test cells of non-magnetic metals, of which only Cu's had a grain boundary, other starts lowered none by more than 0.13 eV, except Co in Au (0.7 eV). At the twist boundaries of Ti and hcp Co, the k-mesh lacks some of the cell's symmetry along its long axis, which the DFT code may warn of. The effect wasn't measured.", "values": [{"property": "volume that one dissolved atom adds", "value": -9.82, "unit": "Å³"}, {"property": "free energy of segregation to the boundaries", "value": -0.74, "unit": "eV"}, {"property": "segregation energy at the deepest site that was calculated", "value": -1.053, "unit": "eV"}], "free_energy_of_segregation_eV_by_kelvin": {"400": -0.728, "500": -0.733, "600": -0.74, "700": -0.747, "800": -0.754, "900": -0.761}, "report": "Ti is hcp here, with a = 2.935 Å, c = 4.637 Å and a bulk modulus of 118 GPa.\nIn the grain, P (in place of one Ti, 12 neighbours at 2.78–2.86 Å and the next at 4.17) changes the volume by -9.82 Å³, or -57% of one Ti atom's. The learned potential PET-MAD relaxed that cell, and r²SCAN relaxed it further.\nAnother site there (interstitial, 6 neighbours at 2.29–2.36 Å and the next at 3.37) is 0.63 eV higher.\nThe energy to move one P from the grain to each site, without vibrations, so that a negative one attracts it. The learned potential PET-MAD picked and first relaxed these sites, and r²SCAN in the DFT code relaxed them further wherever its forces asked for that. A site's number names a place in that clean boundary, and is the same for every solute in this metal. Its count can take in other sites that are nearly alike.\n  Σ13(31-40) tilt, clean 0.84 J/m² at 0 K:\n    -1.05 eV, counted as 2.0 sites/nm² (interstitial, 9 neighbours at 2.44–2.76 Å and the next at 3.62)\n    -0.98 eV, counted as 2.0 sites/nm² (interstitial, 9 neighbours at 2.38–2.71 Å and the next at 3.76)\n    -0.77 eV, counted as 4.1 sites/nm² (in place of one Ti, 0.6 Å from site 7, 10 neighbours at 2.43–2.86 Å and the next at 3.65)\n    -0.73 eV, counted as 2.0 sites/nm² (interstitial, with like sites only 2.13 Å apart, 9 neighbours at 2.43–2.86 Å and the next at 3.83)\n  (10-11) twin, clean 0.12 J/m² at 0 K:\n    -0.54 eV, counted as 6.4 sites/nm² (in place of one Ti, 0.1 Å from site 2, with like sites only 2.94 Å apart, 11 neighbours at 2.63–3.18 Å and the next at 4.01)\n    -0.35 eV, counted as 6.4 sites/nm² (in place of one Ti, 0.5 Å from site 3, with like sites only 2.87 Å apart, 9 neighbours at 2.49–2.75 Å and the next at 3.30)\n    -0.27 eV, counted as 6.4 sites/nm² (in place of one Ti, 0.4 Å from site 4, with like sites only 2.94 Å apart, 9 neighbours at 2.50–2.74 Å and the next at 3.31)\n    Sites set aside, since the metal stayed rebuilt in the potential once the solute was gone: 1.\n  Σ7(0001) twist, clean 0.39 J/m² at 0 K:\n    -0.25 eV, counted as 15.3 sites/nm² (in place of one Ti, 0.2 Å from site 3, with like sites only 2.95 Å apart, 12 neighbours at 2.71–2.95 Å and the next at 4.14)\n    -0.19 eV, counted as 3.8 sites/nm² (in place of one Ti, 0.3 Å from site 1, with like sites only 2.60 Å apart, 10 neighbours at 2.39–2.85 Å and the next at 3.97), with an unstable mode in the potential\n    +0.10 eV, counted as 3.8 sites/nm² (interstitial, 8 neighbours at 2.36–2.79 Å and the next at 3.68)\nTo the three boundaries together, at 600 K and a quarter of a monolayer, the free energy of segregation is -0.74 eV. It would be -0.60 without the vibrations and thermal expansion, which are the learned potential's, on the structures that it relaxed.\nThe isotherm gives every solute a lone atom's energy, even on neighbouring sites. If only every second one could fill where like sites are marked as close, and no site but those listed, the free energy would be -0.62 eV.", "cells": [{"cell": "clean grain", "k_mesh": [5, 5, 4], "energy_eV": -240419.26746947475, "stress_GPa": [[-0.0823, -0.0, 0.0], [-0.0, -0.0823, 0.0], [0.0, 0.0, -0.0944]], "total_site_moment_bohr_magnetons": 0.0, "start_made_by": "the ideal lattice", "start_angstrom": {"symbols": ["Ti", "Ti", "Ti", "Ti", "Ti", "Ti", "Ti", "Ti", "Ti", "Ti", "Ti", "Ti", "Ti", "Ti", "Ti", "Ti", "Ti", "Ti", "Ti", "Ti", "Ti", "Ti", "Ti", "Ti", "Ti", "Ti", "Ti", "Ti", "Ti", "Ti", "Ti", "Ti", "Ti", "Ti", "Ti", "Ti", "Ti", "Ti", "Ti", "Ti", "Ti", "Ti", "Ti", "Ti", "Ti", "Ti", "Ti", "Ti", "Ti", "Ti", "Ti", "Ti", "Ti", "Ti", "Ti", "Ti", "Ti", "Ti", "Ti", "Ti", "Ti", "Ti", "Ti", "Ti", "Ti", "Ti", "Ti", "Ti", "Ti", "Ti", "Ti", "Ti", "Ti", "Ti", "Ti", "Ti", "Ti", "Ti", "Ti", "Ti", "Ti", "Ti", "Ti", "Ti", "Ti", "Ti", "Ti", "Ti", "Ti", "Ti", "Ti", "Ti", "Ti", "Ti", "Ti", "Ti"], "cell": [[11.7404, 0.0, 0.0], [-5.8702, 10.167485, 0.0], [0.0, 0.0, 13.9107]], "positions": [[0.0, 0.0, 0.0], [0.0, 1.694581, 2.31845], [0.0, 0.0, 4.6369], [0.0, 1.694581, 6.95535], [0.0, 0.0, 9.2738], [0.0, 1.694581, 11.59225], [-1.46755, 2.541871, 0.0], [-1.46755, 4.236452, 2.31845], [-1.46755, 2.541871, 4.6369], [-1.46755, 4.236452, 6.95535], [-1.46755, 2.541871, 9.2738], [-1.46755, 4.236452, 11.59225], [-2.9351, 5.083742, 0.0], [-2.9351, 6.778323, 2.31845], [-2.9351, 5.083742, 4.6369], [-2.9351, 6.778323, 6.95535], [-2.9351, 5.083742, 9.2738], [-2.9351, 6.778323, 11.59225], [-4.40265, 7.625613, 0.0], [-4.40265, 9.320194, 2.31845], [-4.40265, 7.625613, 4.6369], [-4.40265, 9.320194, 6.95535], [-4.40265, 7.625613, 9.2738], [-4.40265, 9.320194, 11.59225], [2.9351, 0.0, 0.0], [2.9351, 1.694581, 2.31845], [2.9351, 0.0, 4.6369], [2.9351, 1.694581, 6.95535], [2.9351, 0.0, 9.2738], [2.9351, 1.694581, 11.59225], [1.46755, 2.541871, 0.0], [1.46755, 4.236452, 2.31845], [1.46755, 2.541871, 4.6369], [1.46755, 4.236452, 6.95535], [1.46755, 2.541871, 9.2738], [1.46755, 4.236452, 11.59225], [0.0, 5.083742, 0.0], [0.0, 6.778323, 2.31845], [0.0, 5.083742, 4.6369], [0.0, 6.778323, 6.95535], [0.0, 5.083742, 9.2738], [0.0, 6.778323, 11.59225], [-1.46755, 7.625613, 0.0], [-1.46755, 9.320194, 2.31845], [-1.46755, 7.625613, 4.6369], [-1.46755, 9.320194, 6.95535], [-1.46755, 7.625613, 9.2738], [-1.46755, 9.320194, 11.59225], [5.8702, 0.0, 0.0], [5.8702, 1.694581, 2.31845], [5.8702, 0.0, 4.6369], [5.8702, 1.694581, 6.95535], [5.8702, 0.0, 9.2738], [5.8702, 1.694581, 11.59225], [4.40265, 2.541871, 0.0], [4.40265, 4.236452, 2.31845], [4.40265, 2.541871, 4.6369], [4.40265, 4.236452, 6.95535], [4.40265, 2.541871, 9.2738], [4.40265, 4.236452, 11.59225], [2.9351, 5.083742, 0.0], [2.9351, 6.778323, 2.31845], [2.9351, 5.083742, 4.6369], [2.9351, 6.778323, 6.95535], [2.9351, 5.083742, 9.2738], [2.9351, 6.778323, 11.59225], [1.46755, 7.625613, 0.0], [1.46755, 9.320194, 2.31845], [1.46755, 7.625613, 4.6369], [1.46755, 9.320194, 6.95535], [1.46755, 7.625613, 9.2738], [1.46755, 9.320194, 11.59225], [8.8053, 0.0, 0.0], [8.8053, 1.694581, 2.31845], [8.8053, 0.0, 4.6369], [8.8053, 1.694581, 6.95535], [8.8053, 0.0, 9.2738], [8.8053, 1.694581, 11.59225], [7.33775, 2.541871, 0.0], [7.33775, 4.236452, 2.31845], [7.33775, 2.541871, 4.6369], [7.33775, 4.236452, 6.95535], [7.33775, 2.541871, 9.2738], [7.33775, 4.236452, 11.59225], [5.8702, 5.083742, 0.0], [5.8702, 6.778323, 2.31845], [5.8702, 5.083742, 4.6369], [5.8702, 6.778323, 6.95535], [5.8702, 5.083742, 9.2738], [5.8702, 6.778323, 11.59225], [4.40265, 7.625613, 0.0], [4.40265, 9.320194, 2.31845], [4.40265, 7.625613, 4.6369], [4.40265, 9.320194, 6.95535], [4.40265, 7.625613, 9.2738], [4.40265, 9.320194, 11.59225]]}, "relaxed_by_dft_angstrom": {"symbols": ["Ti", "Ti", "Ti", "Ti", "Ti", "Ti", "Ti", "Ti", "Ti", "Ti", "Ti", "Ti", "Ti", "Ti", "Ti", "Ti", "Ti", "Ti", "Ti", "Ti", "Ti", "Ti", "Ti", "Ti", "Ti", "Ti", "Ti", "Ti", "Ti", "Ti", "Ti", "Ti", "Ti", "Ti", "Ti", "Ti", "Ti", "Ti", "Ti", "Ti", "Ti", "Ti", "Ti", "Ti", "Ti", "Ti", "Ti", "Ti", "Ti", "Ti", "Ti", "Ti", "Ti", "Ti", "Ti", "Ti", "Ti", "Ti", "Ti", "Ti", "Ti", "Ti", "Ti", "Ti", "Ti", "Ti", "Ti", "Ti", "Ti", "Ti", "Ti", "Ti", "Ti", "Ti", "Ti", "Ti", "Ti", "Ti", "Ti", "Ti", "Ti", "Ti", "Ti", "Ti", "Ti", "Ti", "Ti", "Ti", "Ti", "Ti", "Ti", "Ti", "Ti", "Ti", "Ti", "Ti"], "cell": [[11.7404, 0.0, 0.0], [-5.8702, 10.167485, 0.0], [0.0, 0.0, 13.9107]], "positions": [[-0.0, -0.0, -0.0], [0.0, 1.694581, 2.31845], [-0.0, -0.0, 4.6369], [0.0, 1.694581, 6.95535], [-0.0, -0.0, 9.2738], [0.0, 1.694581, 11.59225], [-1.46755, 2.541871, -0.0], [-1.46755, 4.236452, 2.31845], [-1.46755, 2.541871, 4.6369], [-1.46755, 4.236452, 6.95535], [-1.46755, 2.541871, 9.2738], [-1.46755, 4.236452, 11.59225], [-2.9351, 5.083742, -0.0], [-2.9351, 6.778323, 2.31845], [-2.9351, 5.083742, 4.6369], [-2.9351, 6.778323, 6.95535], [-2.9351, 5.083742, 9.2738], [-2.9351, 6.778323, 11.59225], [-4.40265, 7.625613, -0.0], [-4.40265, 9.320194, 2.31845], [-4.40265, 7.625613, 4.6369], [-4.40265, 9.320194, 6.95535], [-4.40265, 7.625613, 9.2738], [-4.40265, 9.320194, 11.59225], [2.9351, -0.0, -0.0], [2.9351, 1.694581, 2.31845], [2.9351, -0.0, 4.6369], [2.9351, 1.694581, 6.95535], [2.9351, -0.0, 9.2738], [2.9351, 1.694581, 11.59225], [1.46755, 2.541871, -0.0], [1.46755, 4.236452, 2.31845], [1.46755, 2.541871, 4.6369], [1.46755, 4.236452, 6.95535], [1.46755, 2.541871, 9.2738], [1.46755, 4.236452, 11.59225], [-0.0, 5.083742, -0.0], [-0.0, 6.778323, 2.31845], [-0.0, 5.083742, 4.6369], [-0.0, 6.778323, 6.95535], [-0.0, 5.083742, 9.2738], [-0.0, 6.778323, 11.59225], [-1.46755, 7.625613, -0.0], [-1.46755, 9.320194, 2.31845], [-1.46755, 7.625613, 4.6369], [-1.46755, 9.320194, 6.95535], [-1.46755, 7.625613, 9.2738], [-1.46755, 9.320194, 11.59225], [5.8702, -0.0, -0.0], [5.8702, 1.694581, 2.31845], [5.8702, -0.0, 4.6369], [5.8702, 1.694581, 6.95535], [5.8702, -0.0, 9.2738], [5.8702, 1.694581, 11.59225], [4.40265, 2.541871, -0.0], [4.40265, 4.236452, 2.31845], [4.40265, 2.541871, 4.6369], [4.40265, 4.236452, 6.95535], [4.40265, 2.541871, 9.2738], [4.40265, 4.236452, 11.59225], [2.9351, 5.083742, -0.0], [2.9351, 6.778323, 2.31845], [2.9351, 5.083742, 4.6369], [2.9351, 6.778323, 6.95535], [2.9351, 5.083742, 9.2738], [2.9351, 6.778323, 11.59225], [1.46755, 7.625613, -0.0], [1.46755, 9.320194, 2.31845], [1.46755, 7.625613, 4.6369], [1.46755, 9.320194, 6.95535], [1.46755, 7.625613, 9.2738], [1.46755, 9.320194, 11.59225], [8.8053, -0.0, -0.0], [8.8053, 1.694581, 2.31845], [8.8053, -0.0, 4.6369], [8.8053, 1.694581, 6.95535], [8.8053, -0.0, 9.2738], [8.8053, 1.694581, 11.59225], [7.33775, 2.541871, -0.0], [7.33775, 4.236452, 2.31845], [7.33775, 2.541871, 4.6369], [7.33775, 4.236452, 6.95535], [7.33775, 2.541871, 9.2738], [7.33775, 4.236452, 11.59225], [5.8702, 5.083742, -0.0], [5.8702, 6.778323, 2.31845], [5.8702, 5.083742, 4.6369], [5.8702, 6.778323, 6.95535], [5.8702, 5.083742, 9.2738], [5.8702, 6.778323, 11.59225], [4.40265, 7.625613, -0.0], [4.40265, 9.320194, 2.31845], [4.40265, 7.625613, 4.6369], [4.40265, 9.320194, 6.95535], [4.40265, 7.625613, 9.2738], [4.40265, 9.320194, 11.59225]]}}, {"cell": "grain with one P", "site": "in place of one Ti, 12 neighbours at 2.78–2.86 Å and the next at 4.17", "energy_from_the_grain_eV": 0.0, "k_mesh": [5, 5, 4], "energy_eV": -238675.93856066087, "stress_GPa": [[0.6102, 0.0, -0.0], [0.0, 0.6102, -0.0], [-0.0, -0.0, 0.6053]], "total_site_moment_bohr_magnetons": 0.0, "start_made_by": "relaxation in the learned potential PET-MAD", "start_angstrom": {"symbols": ["P", "Ti", "Ti", "Ti", "Ti", "Ti", "Ti", "Ti", "Ti", "Ti", "Ti", "Ti", "Ti", "Ti", "Ti", "Ti", "Ti", "Ti", "Ti", "Ti", "Ti", "Ti", "Ti", "Ti", "Ti", "Ti", "Ti", "Ti", "Ti", "Ti", "Ti", "Ti", "Ti", "Ti", "Ti", "Ti", "Ti", "Ti", "Ti", "Ti", "Ti", "Ti", "Ti", "Ti", "Ti", "Ti", "Ti", "Ti", "Ti", "Ti", "Ti", "Ti", "Ti", "Ti", "Ti", "Ti", "Ti", "Ti", "Ti", "Ti", "Ti", "Ti", "Ti", "Ti", "Ti", "Ti", "Ti", "Ti", "Ti", "Ti", "Ti", "Ti", "Ti", "Ti", "Ti", "Ti", "Ti", "Ti", "Ti", "Ti", "Ti", "Ti", "Ti", "Ti", "Ti", "Ti", "Ti", "Ti", "Ti", "Ti", "Ti", "Ti", "Ti", "Ti", "Ti", "Ti"], "cell": [[11.7404, 0.0, 0.0], [-5.8702, 10.167485, 0.0], [0.0, 0.0, 13.9107]], "positions": [[0.000944, 0.003896, 0.004883], [0.000944, 1.635926, 2.255204], [0.000944, 0.003896, 4.59128], [0.000944, 1.694245, 6.960233], [0.000944, 0.003896, 9.329186], [0.000944, 1.635926, 11.665262], [-1.471357, 2.468273, 0.004883], [-1.457818, 4.219833, 2.310613], [-1.452084, 2.544458, 4.629855], [-1.466957, 4.239226, 6.960233], [-1.452084, 2.544458, 9.290611], [-1.457818, 4.219833, 11.609854], [-2.929958, 5.090062, 0.004883], [-2.947528, 6.800088, 2.310613], [-2.93485, 5.087238, 4.630312], [-2.935304, 6.782477, 6.960233], [-2.93485, 5.087238, 9.290154], [-2.947528, 6.800088, 11.609854], [-4.471194, 7.664143, 0.004883], [-4.455877, 9.355366, 2.255204], [-4.395579, 7.642741, 4.629855], [-4.405371, 9.326207, 6.960233], [-4.395579, 7.642741, 9.290611], [-4.455877, 9.355366, 11.665262], [2.871307, 0.046758, 0.004883], [2.971572, 1.718989, 2.355721], [2.92765, -0.008026, 4.629855], [2.92848, 1.69411, 6.960233], [2.92765, -0.008026, 9.290611], [2.971572, 1.718989, 11.564746], [1.473245, 2.468273, 0.004883], [1.459706, 4.219833, 2.310613], [1.453972, 2.544458, 4.629855], [1.468845, 4.239226, 6.960233], [1.453972, 2.544458, 9.290611], [1.459706, 4.219833, 11.609854], [0.000944, 5.04788, 0.004883], [0.000944, 6.78222, 2.295002], [0.000944, 5.094259, 4.633256], [0.000944, 6.78222, 6.960233], [0.000944, 5.094259, 9.28721], [0.000944, 6.78222, 11.625465], [-1.501038, 7.649389, 0.004883], [-1.488766, 9.326737, 2.310613], [-1.460873, 7.6262, 4.633256], [-1.467402, 9.324956, 6.960233], [-1.460873, 7.6262, 9.28721], [-1.488766, 9.326737, 11.609854], [5.871144, -0.000951, 0.004883], [5.871144, 1.701508, 2.31912], [5.871144, 0.004698, 4.630312], [5.871144, 1.693522, 6.960233], [5.871144, 0.004698, 9.290154], [5.871144, 1.701508, 11.601346], [4.384059, 2.534489, 0.004883], [4.406219, 4.238833, 2.31912], [4.407015, 2.547743, 4.653787], [4.399303, 4.242826, 6.960233], [4.407015, 2.547743, 9.266679], [4.406219, 4.238833, 11.601346], [2.931847, 5.090062, 0.004883], [2.949416, 6.800088, 2.310613], [2.936738, 5.087238, 4.630312], [2.937192, 6.782477, 6.960233], [2.936738, 5.087238, 9.290154], [2.949416, 6.800088, 11.609854], [1.502927, 7.649389, 0.004883], [1.490655, 9.326737, 2.310613], [1.462761, 7.6262, 4.633256], [1.469291, 9.324956, 6.960233], [1.462761, 7.6262, 9.28721], [1.490655, 9.326737, 11.609854], [8.870981, 0.046758, 0.004883], [8.770716, 1.718989, 2.355721], [8.814639, -0.008026, 4.629855], [8.813808, 1.69411, 6.960233], [8.814639, -0.008026, 9.290611], [8.770716, 1.718989, 11.564746], [7.358229, 2.534489, 0.004883], [7.336069, 4.238833, 2.31912], [7.335273, 2.547743, 4.653787], [7.342986, 4.242826, 6.960233], [7.335273, 2.547743, 9.266679], [7.336069, 4.238833, 11.601346], [5.871144, 5.110195, 0.004883], [5.871144, 6.741195, 2.355721], [5.871144, 5.083688, 4.653787], [5.871144, 6.790953, 6.960233], [5.871144, 5.083688, 9.266679], [5.871144, 6.741195, 11.564746], [4.473082, 7.664143, 0.004883], [4.457765, 9.355366, 2.255204], [4.397467, 7.642741, 4.629855], [4.407259, 9.326207, 6.960233], [4.397467, 7.642741, 9.290611], [4.457765, 9.355366, 11.665262]]}, "relaxed_by_dft_angstrom": {"symbols": ["P", "Ti", "Ti", "Ti", "Ti", "Ti", "Ti", "Ti", "Ti", "Ti", "Ti", "Ti", "Ti", "Ti", "Ti", "Ti", "Ti", "Ti", "Ti", "Ti", "Ti", "Ti", "Ti", "Ti", "Ti", "Ti", "Ti", "Ti", "Ti", "Ti", "Ti", "Ti", "Ti", "Ti", "Ti", "Ti", "Ti", "Ti", "Ti", "Ti", "Ti", "Ti", "Ti", "Ti", "Ti", "Ti", "Ti", "Ti", "Ti", "Ti", "Ti", "Ti", "Ti", "Ti", "Ti", "Ti", "Ti", "Ti", "Ti", "Ti", "Ti", "Ti", "Ti", "Ti", "Ti", "Ti", "Ti", "Ti", "Ti", "Ti", "Ti", "Ti", "Ti", "Ti", "Ti", "Ti", "Ti", "Ti", "Ti", "Ti", "Ti", "Ti", "Ti", "Ti", "Ti", "Ti", "Ti", "Ti", "Ti", "Ti", "Ti", "Ti", "Ti", "Ti", "Ti", "Ti"], "cell": [[11.7404, 0.0, 0.0], [-5.8702, 10.167485, 0.0], [0.0, 0.0, 13.9107]], "positions": [[0.000944, 0.003896, 0.004883], [0.000944, 1.624654, 2.266729], [0.000944, 0.003896, 4.624331], [0.000944, 1.707742, 6.960233], [0.000944, 0.003896, 9.296135], [0.000944, 1.624654, 11.653737], [-1.455652, 2.459563, 0.004883], [-1.456518, 4.218264, 2.306126], [-1.450639, 2.54444, 4.623342], [-1.473947, 4.241248, 6.960233], [-1.450639, 2.54444, 9.297124], [-1.456518, 4.218264, 11.614341], [-2.94103, 5.08367, 0.004883], [-2.948238, 6.801998, 2.306126], [-2.934064, 5.087692, 4.624132], [-2.937047, 6.775412, 6.960233], [-2.934064, 5.087692, 9.296334], [-2.948238, 6.801998, 11.614341], [-4.470884, 7.682098, 0.004883], [-4.465639, 9.361002, 2.266729], [-4.394872, 7.644002, 4.623342], [-4.393682, 9.319458, 6.960233], [-4.394872, 7.644002, 9.297124], [-4.465639, 9.361002, 11.653737], [2.855912, 0.037512, 0.004883], [2.982288, 1.725176, 2.350359], [2.926911, -0.009268, 4.623342], [2.915172, 1.686427, 6.960233], [2.926911, -0.009268, 9.297124], [2.982288, 1.725176, 11.570107], [1.45754, 2.459563, 0.004883], [1.458407, 4.218264, 2.306126], [1.452527, 2.54444, 4.623342], [1.475835, 4.241248, 6.960233], [1.452527, 2.54444, 9.297124], [1.458407, 4.218264, 11.614341], [0.000944, 5.069945, 0.004883], [0.000944, 6.782219, 2.300472], [0.000944, 5.093824, 4.638051], [0.000944, 6.782219, 6.960233], [0.000944, 5.093824, 9.282415], [0.000944, 6.782219, 11.619995], [-1.481929, 7.638357, 0.004883], [-1.490776, 9.326397, 2.306126], [-1.461249, 7.626417, 4.638051], [-1.462156, 9.329998, 6.960233], [-1.461249, 7.626417, 9.282415], [-1.490776, 9.326397, 11.614341], [5.871144, 0.011834, 0.004883], [5.871144, 1.713751, 2.328101], [5.871144, 0.00379, 4.624132], [5.871144, 1.688553, 6.960233], [5.871144, 0.00379, 9.296334], [5.871144, 1.713751, 11.592365], [4.403465, 2.545693, 0.004883], [4.416822, 4.232711, 2.328101], [4.408265, 2.548464, 4.657919], [4.395, 4.24531, 6.960233], [4.408265, 2.548464, 9.262547], [4.416822, 4.232711, 11.592365], [2.942918, 5.08367, 0.004883], [2.950126, 6.801998, 2.306126], [2.935953, 5.087692, 4.624132], [2.938935, 6.775412, 6.960233], [2.935953, 5.087692, 9.296334], [2.950126, 6.801998, 11.614341], [1.483817, 7.638357, 0.004883], [1.492664, 9.326397, 2.306126], [1.463137, 7.626417, 4.638051], [1.464044, 9.329998, 6.960233], [1.463137, 7.626417, 9.282415], [1.492664, 9.326397, 11.614341], [8.886376, 0.037512, 0.004883], [8.76, 1.725176, 2.350359], [8.815377, -0.009268, 4.623342], [8.827116, 1.686427, 6.960233], [8.815377, -0.009268, 9.297124], [8.76, 1.725176, 11.570107], [7.338823, 2.545693, 0.004883], [7.325466, 4.232711, 2.328101], [7.334023, 2.548464, 4.657919], [7.347289, 4.24531, 6.960233], [7.334023, 2.548464, 9.262547], [7.325466, 4.232711, 11.592365], [5.871144, 5.087788, 0.004883], [5.871144, 6.728821, 2.350359], [5.871144, 5.082245, 4.657919], [5.871144, 6.80632, 6.960233], [5.871144, 5.082245, 9.262547], [5.871144, 6.728821, 11.570107], [4.472772, 7.682098, 0.004883], [4.467527, 9.361002, 2.266729], [4.396761, 7.644002, 4.623342], [4.39557, 9.319458, 6.960233], [4.396761, 7.644002, 9.297124], [4.467527, 9.361002, 11.653737]]}}, {"cell": "grain with one P", "site": "interstitial, 6 neighbours at 2.29–2.36 Å and the next at 3.37", "energy_from_the_grain_eV": 0.635, "k_mesh": [5, 5, 4], "energy_eV": -241179.61523135376, "stress_GPa": [[-1.229, -0.0, -0.0], [-0.0, -1.1983, -0.0279], [-0.0, -0.0279, -1.8022]], "total_site_moment_bohr_magnetons": 0.0, "start_made_by": "relaxation in the learned potential PET-MAD", "start_angstrom": {"symbols": ["Ti", "Ti", "Ti", "Ti", "Ti", "Ti", "Ti", "Ti", "Ti", "Ti", "Ti", "Ti", "Ti", "Ti", "Ti", "Ti", "Ti", "Ti", "Ti", "Ti", "Ti", "Ti", "Ti", "Ti", "Ti", "Ti", "Ti", "Ti", "Ti", "Ti", "Ti", "Ti", "Ti", "Ti", "Ti", "Ti", "Ti", "Ti", "Ti", "Ti", "Ti", "Ti", "Ti", "Ti", "Ti", "Ti", "Ti", "Ti", "Ti", "Ti", "Ti", "Ti", "Ti", "Ti", "Ti", "Ti", "Ti", "Ti", "Ti", "Ti", "Ti", "Ti", "Ti", "Ti", "Ti", "Ti", "Ti", "Ti", "Ti", "Ti", "Ti", "Ti", "Ti", "Ti", "Ti", "Ti", "Ti", "Ti", "Ti", "Ti", "Ti", "Ti", "Ti", "Ti", "Ti", "Ti", "Ti", "Ti", "Ti", "Ti", "Ti", "Ti", "Ti", "Ti", "Ti", "Ti", "P"], "cell": [[11.7404, 0.0, 0.0], [-5.8702, 10.167485, 0.0], [0.0, 0.0, 13.9107]], "positions": [[-0.077611, -0.338121, -0.607967], [-0.077611, 2.040482, 2.935923], [0.079143, -0.05156, 4.699885], [0.016497, 1.703991, 6.909308], [0.016497, -0.00163, 9.329348], [0.079143, 1.753921, 11.538771], [-1.233696, 2.257626, 0.247866], [-1.513039, 4.270894, 2.36003], [-1.682212, 2.679445, 4.866036], [-1.467677, 4.293042, 7.046518], [-1.43676, 2.500079, 9.30056], [-1.467572, 4.115918, 11.684783], [-2.909222, 4.956181, 0.034151], [-2.937517, 6.722252, 2.323076], [-2.96647, 5.12501, 4.690396], [-2.927109, 6.784448, 6.994966], [-2.923688, 5.03514, 9.315194], [-2.923758, 6.661601, 11.606754], [-4.394961, 7.509717, -0.021047], [-4.2743, 9.160265, 2.429303], [-4.373337, 7.60211, 4.689344], [-4.398433, 9.329106, 6.998483], [-4.409357, 7.559473, 9.251969], [-4.216183, 9.170762, 11.474344], [2.879489, 0.019349, -0.029416], [2.879489, 1.683012, 2.357372], [2.954463, 0.043183, 4.674609], [2.971741, 1.706552, 6.997023], [2.971741, -0.004191, 9.241633], [2.954463, 1.659178, 11.564047], [1.5959, 2.70958, -0.101348], [1.475239, 4.360128, 2.349003], [1.654017, 2.699084, 4.764311], [1.460843, 4.310373, 6.986687], [1.471767, 2.54074, 9.240172], [1.496863, 4.267736, 11.549312], [0.004792, 5.077048, 0.008872], [0.019796, 6.827743, 2.324491], [-0.036381, 5.011536, 4.644223], [0.003963, 6.796061, 6.956505], [-0.024192, 5.085488, 9.317747], [-0.041352, 6.750642, 11.59685], [-1.517918, 7.608495, 0.001545], [-1.440033, 9.344009, 2.320947], [-1.506224, 7.633982, 4.621939], [-1.447875, 9.305172, 6.941303], [-1.495538, 7.632302, 9.290353], [-1.432015, 9.320337, 11.601269], [5.858063, -0.00853, 0.018382], [5.858063, 1.71089, 2.309574], [5.901883, 0.012193, 4.619956], [5.850439, 1.704475, 6.988848], [5.850439, -0.002114, 9.249808], [5.901883, 1.690168, 11.6187], [4.430167, 2.525837, 0.007008], [4.352282, 4.261351, 2.32641], [4.438185, 2.549509, 4.637387], [4.374662, 4.237544, 6.948302], [4.422325, 2.564674, 9.297353], [4.363976, 4.235864, 11.616717], [2.932683, 5.147594, 0.004879], [2.960978, 6.913665, 2.293805], [2.946442, 5.208245, 4.631901], [2.946512, 6.834705, 6.923462], [2.943091, 5.085398, 9.243689], [2.90373, 6.744835, 11.548259], [1.408129, 7.625653, -0.022151], [1.581777, 9.366581, 2.314732], [1.452455, 7.640269, 4.619754], [1.485897, 9.333191, 6.91727], [1.461288, 7.629582, 9.277801], [1.405072, 9.350597, 11.569388], [8.813823, -0.05347, -0.052963], [8.813823, 1.755831, 2.380918], [8.93091, 0.052226, 4.594093], [8.739908, 1.7077, 7.016119], [8.739908, -0.005339, 9.222536], [8.93091, 1.650135, 11.644562], [7.451977, 2.503264, 0.013224], [7.278329, 4.244193, 2.350107], [7.275272, 2.519249, 4.669267], [7.331488, 4.240264, 6.960855], [7.356097, 2.536655, 9.321386], [7.322655, 4.229576, 11.618901], [5.889996, 5.042103, 0.003464], [5.874992, 6.792798, 2.319084], [5.828848, 5.119204, 4.641805], [5.846008, 6.784357, 6.920909], [5.874163, 5.073784, 9.282151], [5.833819, 6.85831, 11.594432], [4.357161, 7.598952, -0.032075], [4.636504, 9.612219, 2.08009], [4.402628, 7.753928, 4.553872], [4.43344, 9.369767, 6.938095], [4.402523, 7.576804, 9.192138], [4.187988, 9.190401, 11.37262], [0.823237, 0.85118, 1.163978]]}, "relaxed_by_dft_angstrom": {"symbols": ["Ti", "Ti", "Ti", "Ti", "Ti", "Ti", "Ti", "Ti", "Ti", "Ti", "Ti", "Ti", "Ti", "Ti", "Ti", "Ti", "Ti", "Ti", "Ti", "Ti", "Ti", "Ti", "Ti", "Ti", "Ti", "Ti", "Ti", "Ti", "Ti", "Ti", "Ti", "Ti", "Ti", "Ti", "Ti", "Ti", "Ti", "Ti", "Ti", "Ti", "Ti", "Ti", "Ti", "Ti", "Ti", "Ti", "Ti", "Ti", "Ti", "Ti", "Ti", "Ti", "Ti", "Ti", "Ti", "Ti", "Ti", "Ti", "Ti", "Ti", "Ti", "Ti", "Ti", "Ti", "Ti", "Ti", "Ti", "Ti", "Ti", "Ti", "Ti", "Ti", "Ti", "Ti", "Ti", "Ti", "Ti", "Ti", "Ti", "Ti", "Ti", "Ti", "Ti", "Ti", "Ti", "Ti", "Ti", "Ti", "Ti", "Ti", "Ti", "Ti", "Ti", "Ti", "Ti", "Ti", "P"], "cell": [[11.7404, 0.0, 0.0], [-5.8702, 10.167485, 0.0], [0.0, 0.0, 13.9107]], "positions": [[-0.158843, -0.121687, -0.321267], [-0.158843, 1.824047, 2.649223], [-0.016041, -0.041697, 4.679534], [0.009191, 1.687306, 6.970441], [0.009191, 0.015054, 9.268214], [-0.016041, 1.744057, 11.559122], [-1.42123, 2.515832, 0.045749], [-1.519593, 4.257521, 2.348807], [-1.572989, 2.613282, 4.75644], [-1.469453, 4.265795, 7.002001], [-1.459187, 2.542343, 9.271571], [-1.465942, 4.226144, 11.607607], [-2.938364, 5.079731, 0.00671], [-2.944867, 6.744083, 2.33875], [-2.927454, 5.106255, 4.68595], [-2.922789, 6.785489, 6.997599], [-2.941452, 5.083405, 9.291379], [-2.936065, 6.775524, 11.602511], [-4.400825, 7.638459, 0.006724], [-4.347973, 9.174145, 2.558955], [-4.393202, 7.540517, 4.72246], [-4.404326, 9.322635, 6.994322], [-4.413118, 7.625308, 9.276841], [-4.35267, 9.289862, 11.557511], [3.042587, -0.026306, -0.143115], [3.042587, 1.728667, 2.471071], [2.982217, -0.000796, 4.69115], [2.949473, 1.706795, 6.996678], [2.949473, -0.004435, 9.241978], [2.982217, 1.703156, 11.547505], [1.522227, 2.695701, -0.230999], [1.469375, 4.231387, 2.321232], [1.51753, 2.579984, 4.681144], [1.457082, 4.244538, 6.961814], [1.465874, 2.547211, 9.244334], [1.476998, 4.329328, 11.516195], [-0.001178, 5.106463, -0.01898], [0.01126, 6.775307, 2.327427], [-0.004849, 5.053812, 4.634214], [0.007421, 6.782414, 6.944122], [-0.010242, 5.103473, 9.263645], [-0.023269, 6.781634, 11.56978], [-1.452824, 7.627659, -0.010495], [-1.444407, 9.313996, 2.343424], [-1.483134, 7.619335, 4.637004], [-1.449613, 9.313315, 6.955987], [-1.466907, 7.626303, 9.263609], [-1.41904, 9.308165, 11.546296], [5.893304, -0.013801, -0.005315], [5.893304, 1.716161, 2.333271], [5.888279, 0.010814, 4.639672], [5.87335, 1.694704, 6.985984], [5.87335, 0.007657, 9.252671], [5.888279, 1.691546, 11.598983], [4.425793, 2.55585, -0.015469], [4.417376, 4.242187, 2.33845], [4.45116, 2.561681, 4.692359], [4.403293, 4.243543, 6.975046], [4.420587, 2.556531, 9.282668], [4.387066, 4.250511, 11.601652], [2.925333, 5.125762, -0.010794], [2.931836, 6.790115, 2.321246], [2.934135, 5.094322, 4.636144], [2.928748, 6.786441, 6.947276], [2.947411, 5.084357, 9.241056], [2.942746, 6.763591, 11.552705], [1.458605, 7.626566, -0.028116], [1.491459, 9.313307, 2.326202], [1.465313, 7.627799, 4.629123], [1.478112, 9.314526, 6.944903], [1.467363, 7.628896, 9.27766], [1.454295, 9.342033, 11.562956], [8.777281, -0.020601, -0.024465], [8.777281, 1.722961, 2.352421], [8.843608, 0.020989, 4.635923], [8.780213, 1.690026, 6.988821], [8.780213, 0.012335, 9.249834], [8.843608, 1.681372, 11.602733], [7.361659, 2.556539, 0.001753], [7.328805, 4.24328, 2.356072], [7.324495, 2.527812, 4.6757], [7.337563, 4.240949, 6.960996], [7.348312, 2.55532, 9.293752], [7.335513, 4.242047, 11.609533], [5.88146, 5.094539, 0.000528], [5.869022, 6.763383, 2.346936], [5.846931, 5.088212, 4.668875], [5.859958, 6.766373, 6.97501], [5.877621, 5.087432, 9.294534], [5.865351, 6.816034, 11.604442], [4.350607, 7.612325, -0.020851], [4.44897, 9.354014, 2.282207], [4.404258, 7.643702, 4.631049], [4.411013, 9.327502, 6.967085], [4.400747, 7.604051, 9.236655], [4.297211, 9.256564, 11.482215], [1.290471, 0.85118, 1.163978]]}}, {"cell": "clean Σ13(31-40) tilt boundary", "k_mesh": [4, 3, 2], "energy_eV": -280478.9120762817, "stress_GPa": [[-3.136, -0.0759, -0.1435], [-0.0759, -0.3206, -0.0244], [-0.1435, -0.0244, -0.8672]], "total_site_moment_bohr_magnetons": 0.0, "start_made_by": "relaxation in the learned potential PET-MAD", "start_angstrom": {"symbols": ["Ti", "Ti", "Ti", "Ti", "Ti", "Ti", "Ti", "Ti", "Ti", "Ti", "Ti", "Ti", "Ti", "Ti", "Ti", "Ti", "Ti", "Ti", "Ti", "Ti", "Ti", "Ti", "Ti", "Ti", "Ti", "Ti", "Ti", "Ti", "Ti", "Ti", "Ti", "Ti", "Ti", "Ti", "Ti", "Ti", "Ti", "Ti", "Ti", "Ti", "Ti", "Ti", "Ti", "Ti", "Ti", "Ti", "Ti", "Ti", "Ti", "Ti", "Ti", "Ti", "Ti", "Ti", "Ti", "Ti", "Ti", "Ti", "Ti", "Ti", "Ti", "Ti", "Ti", "Ti", "Ti", "Ti", "Ti", "Ti", "Ti", "Ti", "Ti", "Ti", "Ti", "Ti", "Ti", "Ti", "Ti", "Ti", "Ti", "Ti", "Ti", "Ti", "Ti", "Ti", "Ti", "Ti", "Ti", "Ti", "Ti", "Ti", "Ti", "Ti", "Ti", "Ti", "Ti", "Ti", "Ti", "Ti", "Ti", "Ti", "Ti", "Ti", "Ti", "Ti", "Ti", "Ti", "Ti", "Ti", "Ti", "Ti", "Ti", "Ti"], "cell": [[9.2738, 0.0, 0.0], [0.0, 10.582654, 0.0], [2.086605, -4.938572, 19.524311]], "positions": [[8.28454, 0.054344, 15.128377], [10.50137, 6.194177, 14.885966], [7.538523, 2.852863, 15.818952], [10.363365, -1.494287, 15.483573], [8.005874, 5.680644, 16.382661], [10.213457, 1.228113, 16.4364], [7.984972, -2.030272, 17.153544], [10.044853, 4.093215, 16.814181], [7.900077, 0.761094, 18.014877], [10.309619, -3.689929, 17.655989], [7.80404, 3.67524, 18.53224], [10.24223, -0.876169, 18.376243], [7.956606, -4.107916, 19.294708], [10.191912, 2.090138, 19.084585], [1.199149, 3.616692, 0.462917], [3.434455, 9.814746, 0.252795], [1.148831, 6.582999, 1.17126], [3.587021, 2.03159, 1.015263], [1.081442, 9.396759, 1.891513], [3.490984, 4.945736, 1.532626], [1.346208, 1.613615, 2.733321], [3.40609, 7.737102, 2.393959], [1.177604, 4.478717, 3.111103], [3.385187, 0.026186, 3.164842], [1.027696, 7.201117, 4.06393], [3.852539, 2.853967, 3.72855], [0.889691, -0.487348, 4.661536], [3.106521, 5.652486, 4.419126], [9.22433, 2.667513, 14.161333], [3.19349, -2.632634, 14.402546], [8.777668, 5.357126, 13.477312], [1.925109, 0.89383, 13.749151], [9.54044, -2.452385, 12.815077], [2.073404, 3.833525, 13.125368], [9.078475, 0.382243, 12.218897], [2.203842, 6.518549, 12.106542], [9.113709, 3.333952, 11.418415], [2.378839, -1.214925, 11.834881], [9.151986, 6.068601, 10.530876], [2.144233, 1.670867, 11.042547], [9.231581, -1.655996, 10.125378], [2.240914, 4.457767, 10.149531], [9.150147, 1.249063, 9.397972], [2.15948, 7.362826, 9.422124], [9.246828, 4.035963, 8.504955], [2.239075, -0.361771, 9.016626], [9.012222, 6.921755, 7.712621], [2.277352, 2.372878, 8.129088], [9.187219, -0.811719, 7.44096], [2.312587, 5.324586, 7.328606], [9.317657, 1.873305, 6.422135], [1.850622, 8.159215, 6.732426], [9.465952, 4.813, 5.798351], [2.613393, 0.349703, 6.07019], [8.197571, 8.339464, 5.144956], [2.166732, 3.039317, 5.38617], [3.64764, 0.054344, 15.128377], [5.86447, 6.194177, 14.885966], [2.901623, 2.852863, 15.818952], [5.726465, -1.494287, 15.483573], [3.368974, 5.680644, 16.382661], [5.576557, 1.228113, 16.4364], [3.348072, -2.030272, 17.153544], [5.407953, 4.093215, 16.814181], [3.263177, 0.761094, 18.014877], [5.672719, -3.689929, 17.655989], [3.16714, 3.67524, 18.53224], [5.60533, -0.876169, 18.376243], [3.319706, -4.107916, 19.294708], [5.555012, 2.090138, 19.084585], [5.836049, 3.616692, 0.462917], [8.071355, 9.814746, 0.252795], [5.785731, 6.582999, 1.17126], [8.223921, 2.03159, 1.015263], [5.718342, 9.396759, 1.891513], [8.127884, 4.945736, 1.532626], [5.983108, 1.613615, 2.733321], [8.04299, 7.737102, 2.393959], [5.814504, 4.478717, 3.111103], [8.022087, 0.026186, 3.164842], [5.664596, 7.201117, 4.06393], [8.489439, 2.853967, 3.72855], [5.526591, -0.487348, 4.661536], [7.743421, 5.652486, 4.419126], [4.58743, 2.667513, 14.161333], [7.83039, -2.632634, 14.402546], [4.140768, 5.357126, 13.477312], [6.562009, 0.89383, 13.749151], [4.90354, -2.452385, 12.815077], [6.710304, 3.833525, 13.125368], [4.441575, 0.382243, 12.218897], [6.840742, 6.518549, 12.106542], [4.476809, 3.333952, 11.418415], [7.015739, -1.214925, 11.834881], [4.515086, 6.068601, 10.530876], [6.781133, 1.670867, 11.042547], [4.594681, -1.655996, 10.125378], [6.877814, 4.457767, 10.149531], [4.513247, 1.249063, 9.397972], [6.79638, 7.362826, 9.422124], [4.609928, 4.035963, 8.504955], [6.875975, -0.361771, 9.016626], [4.375322, 6.921755, 7.712621], [6.914252, 2.372878, 8.129088], [4.550319, -0.811719, 7.44096], [6.949487, 5.324586, 7.328606], [4.680757, 1.873305, 6.422135], [6.487522, 8.159215, 6.732426], [4.829052, 4.813, 5.798351], [7.250293, 0.349703, 6.07019], [3.560671, 8.339464, 5.144956], [6.803632, 3.039317, 5.38617]]}, "relaxed_by_dft_angstrom": {"symbols": ["Ti", "Ti", "Ti", "Ti", "Ti", "Ti", "Ti", "Ti", "Ti", "Ti", "Ti", "Ti", "Ti", "Ti", "Ti", "Ti", "Ti", "Ti", "Ti", "Ti", "Ti", "Ti", "Ti", "Ti", "Ti", "Ti", "Ti", "Ti", "Ti", "Ti", "Ti", "Ti", "Ti", "Ti", "Ti", "Ti", "Ti", "Ti", "Ti", "Ti", "Ti", "Ti", "Ti", "Ti", "Ti", "Ti", "Ti", "Ti", "Ti", "Ti", "Ti", "Ti", "Ti", "Ti", "Ti", "Ti", "Ti", "Ti", "Ti", "Ti", "Ti", "Ti", "Ti", "Ti", "Ti", "Ti", "Ti", "Ti", "Ti", "Ti", "Ti", "Ti", "Ti", "Ti", "Ti", "Ti", "Ti", "Ti", "Ti", "Ti", "Ti", "Ti", "Ti", "Ti", "Ti", "Ti", "Ti", "Ti", "Ti", "Ti", "Ti", "Ti", "Ti", "Ti", "Ti", "Ti", "Ti", "Ti", "Ti", "Ti", "Ti", "Ti", "Ti", "Ti", "Ti", "Ti", "Ti", "Ti", "Ti", "Ti", "Ti", "Ti"], "cell": [[9.2738, 0.0, 0.0], [0.0, 10.582654, 0.0], [2.086605, -4.938572, 19.524311]], "positions": [[8.266245, -0.003844, 15.125327], [10.488684, 6.119645, 14.911225], [7.601742, 2.863128, 15.837667], [10.343627, -1.551484, 15.533203], [7.991599, 5.681297, 16.443662], [10.244124, 1.194685, 16.413109], [7.950306, -2.040427, 17.19225], [10.093816, 4.073308, 16.882448], [7.910004, 0.767075, 17.980974], [10.285554, -3.683872, 17.661337], [7.833141, 3.657098, 18.557568], [10.222191, -0.878294, 18.394464], [7.947344, -4.088056, 19.29952], [10.214422, 2.043683, 19.083473], [1.176639, 3.663147, 0.464029], [3.443718, 9.794886, 0.247982], [1.16887, 6.585124, 1.153038], [3.55792, 2.049732, 0.989935], [1.105507, 9.390702, 1.886165], [3.481057, 4.939755, 1.566528], [1.297245, 1.633522, 2.665054], [3.440755, 7.747257, 2.355253], [1.146937, 4.512145, 3.134393], [3.399462, 0.025533, 3.103841], [1.047434, 7.258314, 4.0143], [3.789319, 2.843702, 3.709835], [0.902377, -0.412815, 4.636277], [3.124816, 5.710673, 4.422176], [9.23041, 2.62554, 14.116963], [3.206888, -2.692462, 14.452464], [8.82481, 5.311663, 13.444288], [1.936064, 0.812288, 13.72427], [9.512648, -2.419723, 12.813399], [2.11737, 3.764682, 13.100728], [9.10428, 0.410212, 12.159538], [2.169004, 6.491472, 12.125931], [9.143169, 3.333716, 11.389454], [2.366476, -1.235673, 11.780823], [9.128286, 6.096689, 10.534258], [2.159727, 1.670412, 11.020416], [9.245279, -1.649528, 10.119512], [2.241889, 4.450624, 10.15898], [9.149172, 1.256206, 9.388523], [2.145783, 7.356358, 9.427991], [9.231334, 4.036418, 8.527087], [2.262776, -0.389859, 9.013244], [9.024585, 6.942502, 7.76668], [2.247892, 2.373114, 8.158049], [9.222057, -0.784643, 7.421572], [2.286781, 5.296618, 7.387965], [9.273691, 1.942148, 6.446775], [1.878413, 8.126553, 6.734103], [9.454997, 4.894541, 5.823233], [2.566251, 0.395167, 6.103214], [8.184173, 8.399292, 5.095038], [2.160651, 3.08129, 5.43054], [3.629345, -0.003844, 15.125327], [5.851784, 6.119645, 14.911225], [2.964842, 2.863128, 15.837667], [5.706727, -1.551484, 15.533203], [3.354699, 5.681297, 16.443662], [5.607224, 1.194685, 16.413109], [3.313406, -2.040427, 17.19225], [5.456916, 4.073308, 16.882448], [3.273104, 0.767075, 17.980974], [5.648654, -3.683872, 17.661337], [3.196241, 3.657098, 18.557568], [5.585291, -0.878294, 18.394464], [3.310444, -4.088056, 19.29952], [5.577522, 2.043683, 19.083473], [5.813539, 3.663147, 0.464029], [8.080618, 9.794886, 0.247982], [5.80577, 6.585124, 1.153038], [8.19482, 2.049732, 0.989935], [5.742407, 9.390702, 1.886165], [8.117957, 4.939755, 1.566528], [5.934145, 1.633522, 2.665054], [8.077655, 7.747257, 2.355253], [5.783837, 4.512145, 3.134393], [8.036362, 0.025533, 3.103841], [5.684334, 7.258314, 4.0143], [8.426219, 2.843702, 3.709835], [5.539277, -0.412815, 4.636277], [7.761716, 5.710673, 4.422176], [4.59351, 2.62554, 14.116963], [7.843788, -2.692462, 14.452464], [4.18791, 5.311663, 13.444288], [6.572964, 0.812288, 13.72427], [4.875748, -2.419723, 12.813399], [6.75427, 3.764682, 13.100728], [4.46738, 0.410212, 12.159538], [6.805904, 6.491472, 12.125931], [4.506269, 3.333716, 11.389454], [7.003376, -1.235673, 11.780823], [4.491386, 6.096689, 10.534258], [6.796627, 1.670412, 11.020416], [4.608379, -1.649528, 10.119512], [6.878789, 4.450624, 10.15898], [4.512272, 1.256206, 9.388523], [6.782683, 7.356358, 9.427991], [4.594434, 4.036418, 8.527087], [6.899676, -0.389859, 9.013244], [4.387685, 6.942502, 7.76668], [6.884792, 2.373114, 8.158049], [4.585157, -0.784643, 7.421572], [6.923681, 5.296618, 7.387965], [4.636791, 1.942148, 6.446775], [6.515313, 8.126553, 6.734103], [4.818097, 4.894541, 5.823233], [7.203151, 0.395167, 6.103214], [3.547273, 8.399292, 5.095038], [6.797551, 3.08129, 5.43054]]}}, {"cell": "Σ13(31-40) tilt boundary with one P", "site": "interstitial, 9 neighbours at 2.44–2.76 Å and the next at 3.62", "energy_from_the_grain_eV": -1.053, "k_mesh": [4, 3, 2], "energy_eV": -281240.9936783442, "stress_GPa": [[-3.8681, -0.1459, -0.224], [-0.1459, -0.7977, 0.1112], [-0.224, 0.1112, -1.7093]], "total_site_moment_bohr_magnetons": 0.0, "start_made_by": "relaxation in the learned potential PET-MAD", "start_angstrom": {"symbols": ["Ti", "Ti", "Ti", "Ti", "Ti", "Ti", "Ti", "Ti", "Ti", "Ti", "Ti", "Ti", "Ti", "Ti", "Ti", "Ti", "Ti", "Ti", "Ti", "Ti", "Ti", "Ti", "Ti", "Ti", "Ti", "Ti", "Ti", "Ti", "Ti", "Ti", "Ti", "Ti", "Ti", "Ti", "Ti", "Ti", "Ti", "Ti", "Ti", "Ti", "Ti", "Ti", "Ti", "Ti", "Ti", "Ti", "Ti", "Ti", "Ti", "Ti", "Ti", "Ti", "Ti", "Ti", "Ti", "Ti", "Ti", "Ti", "Ti", "Ti", "Ti", "Ti", "Ti", "Ti", "Ti", "Ti", "Ti", "Ti", "Ti", "Ti", "Ti", "Ti", "Ti", "Ti", "Ti", "Ti", "Ti", "Ti", "Ti", "Ti", "Ti", "Ti", "Ti", "Ti", "Ti", "Ti", "Ti", "Ti", "Ti", "Ti", "Ti", "Ti", "Ti", "Ti", "Ti", "Ti", "Ti", "Ti", "Ti", "Ti", "Ti", "Ti", "Ti", "Ti", "Ti", "Ti", "Ti", "Ti", "Ti", "Ti", "Ti", "Ti", "P"], "cell": [[9.2738, 0.0, 0.0], [0.0, 10.582654, 0.0], [2.086605, -4.938572, 19.524311]], "positions": [[8.263934, 0.024262, 15.112663], [10.484493, 6.154499, 14.908966], [7.606028, 2.893986, 15.854919], [10.340155, -1.510819, 15.528652], [7.989813, 5.718097, 16.418515], [10.250556, 1.21598, 16.402427], [7.95015, -1.990614, 17.192733], [10.095208, 4.112467, 16.874132], [7.906322, 0.816446, 17.942599], [10.282796, -3.630915, 17.634877], [7.837701, 3.722681, 18.544935], [10.215538, -0.813405, 18.411046], [7.950686, -4.022768, 19.272041], [10.218634, 2.072416, 19.03813], [1.179099, 3.728971, 0.469848], [3.443298, 9.85522, 0.201138], [1.170648, 6.607469, 1.127263], [3.578567, 2.102373, 0.986323], [1.163675, 9.426838, 1.901904], [3.492825, 4.99439, 1.622743], [1.271686, 1.701302, 2.534636], [3.479892, 7.727082, 2.323854], [1.224873, 4.594936, 3.19698], [3.405697, 0.111445, 3.090874], [1.170279, 7.297431, 3.970829], [3.78486, 2.802677, 3.755637], [0.924367, -0.283866, 4.602612], [3.308898, 5.827804, 4.742061], [9.22273, 2.661876, 14.158316], [3.211998, -2.662436, 14.464974], [8.84326, 5.336922, 13.396324], [1.936972, 0.843424, 13.712087], [9.512631, -2.393992, 12.814175], [2.107498, 3.770146, 13.171494], [9.104023, 0.407243, 12.165702], [2.154085, 6.531546, 12.151925], [9.111162, 3.283118, 11.466311], [2.362437, -1.21538, 11.778702], [9.123884, 6.107886, 10.472165], [2.165229, 1.68442, 11.010313], [9.230244, -1.67016, 10.117118], [2.191221, 4.42208, 10.327345], [9.1482, 1.197847, 9.384496], [2.196331, 7.422851, 9.410372], [9.192918, 3.939977, 8.66254], [2.2767, -0.394674, 9.040051], [9.055388, 6.948344, 7.727841], [2.226391, 2.44251, 8.139743], [9.309833, -0.841861, 7.399354], [2.191639, 5.234584, 7.736108], [9.196146, 1.973065, 6.539217], [2.024274, 7.986291, 6.704698], [9.597657, 4.891091, 5.87606], [2.501803, 0.370957, 6.23626], [8.289259, 8.523156, 4.990371], [1.93393, 2.869719, 5.277792], [3.621415, 0.024539, 15.133259], [5.838675, 6.165803, 14.908575], [2.971488, 2.892618, 15.870759], [5.711279, -1.498063, 15.526268], [3.350159, 5.713592, 16.454705], [5.612143, 1.224976, 16.410362], [3.309996, -1.994328, 17.195751], [5.459126, 4.113722, 16.883373], [3.281305, 0.810703, 17.96126], [5.652982, -3.627423, 17.639102], [3.200597, 3.688065, 18.571002], [5.584263, -0.825679, 18.413303], [3.320726, -4.016554, 19.278888], [5.585897, 2.076757, 19.079755], [5.807485, 3.749887, 0.484528], [8.113597, 9.864838, 0.20808], [5.840784, 6.631376, 1.108384], [8.16891, 2.125396, 0.946552], [5.751131, 9.492264, 1.794201], [8.110892, 4.96856, 1.624322], [5.961042, 1.764647, 2.698443], [8.153888, 7.860779, 2.262888], [5.705059, 4.637286, 3.223094], [8.055941, 0.10565, 3.042249], [5.806549, 7.508761, 3.763545], [8.47874, 2.943893, 3.763141], [5.635865, -0.380198, 4.548492], [7.924391, 5.84714, 4.369988], [4.591569, 2.66133, 14.170775], [7.841451, -2.66496, 14.445735], [4.182495, 5.33269, 13.447093], [6.584869, 0.866342, 13.690957], [4.874174, -2.405974, 12.821161], [6.743621, 3.80012, 13.16309], [4.452534, 0.40174, 12.198818], [6.819124, 6.551682, 12.097948], [4.504745, 3.294758, 11.499947], [6.999231, -1.210844, 11.779075], [4.47541, 6.090037, 10.547155], [6.773831, 1.618559, 10.968048], [4.650071, -1.651073, 10.155326], [6.880838, 4.439545, 10.271644], [4.501304, 1.125566, 9.35343], [6.762776, 7.321691, 9.312561], [4.602642, 3.956991, 8.864613], [6.906019, -0.438563, 8.905744], [4.443702, 6.668116, 7.604036], [6.82942, 2.343384, 8.169223], [4.578586, -1.07372, 7.461236], [6.978477, 5.133142, 7.558217], [4.750754, 1.519564, 6.432782], [6.599353, 7.954537, 6.558265], [4.197247, 4.010397, 6.398666], [7.262982, 0.39049, 6.071028], [3.501089, 8.645197, 4.9221], [6.693897, 3.16133, 5.461763], [5.699165, 5.660073, 5.507578]]}, "relaxed_by_dft_angstrom": {"symbols": ["Ti", "Ti", "Ti", "Ti", "Ti", "Ti", "Ti", "Ti", "Ti", "Ti", "Ti", "Ti", "Ti", "Ti", "Ti", "Ti", "Ti", "Ti", "Ti", "Ti", "Ti", "Ti", "Ti", "Ti", "Ti", "Ti", "Ti", "Ti", "Ti", "Ti", "Ti", "Ti", "Ti", "Ti", "Ti", "Ti", "Ti", "Ti", "Ti", "Ti", "Ti", "Ti", "Ti", "Ti", "Ti", "Ti", "Ti", "Ti", "Ti", "Ti", "Ti", "Ti", "Ti", "Ti", "Ti", "Ti", "Ti", "Ti", "Ti", "Ti", "Ti", "Ti", "Ti", "Ti", "Ti", "Ti", "Ti", "Ti", "Ti", "Ti", "Ti", "Ti", "Ti", "Ti", "Ti", "Ti", "Ti", "Ti", "Ti", "Ti", "Ti", "Ti", "Ti", "Ti", "Ti", "Ti", "Ti", "Ti", "Ti", "Ti", "Ti", "Ti", "Ti", "Ti", "Ti", "Ti", "Ti", "Ti", "Ti", "Ti", "Ti", "Ti", "Ti", "Ti", "Ti", "Ti", "Ti", "Ti", "Ti", "Ti", "Ti", "Ti", "P"], "cell": [[9.2738, 0.0, 0.0], [0.0, 10.582654, 0.0], [2.086605, -4.938572, 19.524311]], "positions": [[8.255777, 0.035112, 15.121829], [10.480736, 6.170718, 14.912596], [7.610979, 2.899162, 15.856081], [10.347992, -1.490345, 15.514945], [7.995117, 5.715567, 16.415106], [10.244411, 1.238862, 16.408482], [7.958024, -1.989855, 17.185535], [10.107171, 4.126029, 16.880953], [7.909812, 0.807533, 17.967036], [10.291584, -3.629778, 17.625677], [7.839214, 3.707887, 18.532235], [10.221395, -0.818454, 18.389687], [7.955802, -4.04127, 19.263731], [10.219766, 2.087155, 19.054341], [1.178388, 3.705797, 0.440277], [3.441345, 9.850479, 0.216671], [1.151852, 6.606367, 1.129922], [3.56492, 2.080069, 0.991726], [1.160473, 9.425532, 1.868922], [3.472662, 4.980781, 1.640624], [1.293445, 1.669435, 2.566182], [3.427778, 7.73277, 2.368534], [1.159101, 4.544654, 3.12745], [3.430721, 0.083005, 3.144628], [1.11551, 7.241853, 3.985336], [3.843108, 2.815442, 3.766068], [0.945546, -0.376791, 4.581763], [3.260186, 5.691534, 4.701549], [9.232966, 2.686476, 14.180249], [3.211007, -2.654054, 14.461372], [8.845277, 5.353035, 13.386877], [1.947477, 0.878398, 13.701517], [9.511868, -2.377984, 12.831364], [2.105686, 3.792809, 13.173363], [9.097434, 0.427584, 12.161853], [2.162432, 6.560481, 12.139766], [9.121349, 3.276725, 11.478542], [2.361007, -1.200223, 11.804445], [9.107317, 6.151862, 10.510768], [2.153953, 1.698636, 10.993793], [9.2499, -1.648263, 10.144822], [2.182017, 4.471615, 10.323818], [9.12853, 1.242798, 9.387255], [2.171713, 7.395141, 9.39046], [9.209006, 4.00046, 8.682152], [2.249029, -0.382712, 9.036754], [9.032081, 6.961448, 7.759861], [2.207246, 2.476924, 8.147086], [9.276128, -0.807391, 7.425845], [2.199986, 5.239309, 7.573215], [9.270739, 2.005323, 6.532171], [1.939457, 8.090202, 6.690055], [9.517487, 4.868244, 5.885678], [2.534751, 0.376972, 6.234327], [8.335451, 8.431448, 5.088178], [1.976565, 2.934629, 5.228328], [3.619458, 0.035647, 15.134622], [5.845743, 6.174764, 14.91826], [2.973055, 2.894337, 15.864113], [5.717857, -1.482774, 15.527132], [3.361504, 5.709071, 16.430575], [5.612172, 1.247199, 16.425559], [3.320454, -1.992611, 17.176341], [5.467128, 4.117158, 16.884288], [3.279256, 0.806988, 17.964169], [5.656711, -3.624766, 17.645569], [3.209297, 3.688493, 18.549547], [5.590985, -0.823859, 18.403527], [3.311801, -4.035003, 19.260692], [5.58501, 2.078384, 19.103557], [5.800445, 3.71929, 0.468688], [8.108581, 9.844969, 0.214565], [5.824117, 6.623647, 1.130162], [8.182881, 2.113553, 0.950117], [5.736091, 9.464688, 1.785799], [8.105883, 4.977118, 1.58236], [5.959427, 1.696827, 2.657986], [8.121984, 7.857246, 2.304713], [5.738784, 4.574524, 3.176094], [8.085172, 0.079979, 2.998443], [5.742879, 7.441253, 3.808134], [8.455509, 2.903766, 3.728717], [5.725655, -0.472085, 4.519342], [7.889241, 5.774881, 4.344525], [4.609333, 2.686116, 14.191919], [7.842439, -2.656356, 14.456353], [4.19729, 5.351113, 13.437379], [6.596978, 0.888355, 13.694203], [4.876933, -2.37913, 12.84606], [6.744331, 3.813163, 13.157568], [4.44784, 0.44058, 12.193068], [6.813503, 6.584022, 12.109079], [4.490547, 3.31193, 11.502761], [7.006061, -1.199011, 11.808905], [4.478039, 6.139565, 10.586271], [6.75309, 1.662746, 10.97696], [4.647156, -1.597569, 10.212849], [6.896997, 4.469873, 10.29871], [4.473411, 1.197472, 9.338781], [6.704065, 7.364419, 9.300829], [4.610968, 4.075109, 8.890966], [6.875298, -0.383504, 8.960147], [4.408153, 6.659595, 7.509109], [6.846536, 2.405501, 8.154883], [4.574659, -1.137927, 7.543061], [6.955856, 5.163375, 7.512423], [4.85612, 1.36802, 6.370745], [6.600411, 8.019112, 6.538873], [4.260541, 3.855553, 6.471776], [7.361873, 0.38567, 6.049339], [3.562603, 8.556218, 5.019253], [6.709405, 3.099854, 5.397331], [5.656035, 5.6424, 5.498475]]}}, {"cell": "Σ13(31-40) tilt boundary with one P", "site": "interstitial, 9 neighbours at 2.38–2.71 Å and the next at 3.76", "energy_from_the_grain_eV": -0.976, "k_mesh": [4, 3, 2], "energy_eV": -281240.90871892916, "stress_GPa": [[-3.5873, -0.3184, -0.4039], [-0.3184, -1.0417, -0.1412], [-0.4039, -0.1412, -1.8149]], "total_site_moment_bohr_magnetons": 0.0, "start_made_by": "relaxation in the learned potential PET-MAD", "start_angstrom": {"symbols": ["Ti", "Ti", "Ti", "Ti", "Ti", "Ti", "Ti", "Ti", "Ti", "Ti", "Ti", "Ti", "Ti", "Ti", "Ti", "Ti", "Ti", "Ti", "Ti", "Ti", "Ti", "Ti", "Ti", "Ti", "Ti", "Ti", "Ti", "Ti", "Ti", "Ti", "Ti", "Ti", "Ti", "Ti", "Ti", "Ti", "Ti", "Ti", "Ti", "Ti", "Ti", "Ti", "Ti", "Ti", "Ti", "Ti", "Ti", "Ti", "Ti", "Ti", "Ti", "Ti", "Ti", "Ti", "Ti", "Ti", "Ti", "Ti", "Ti", "Ti", "Ti", "Ti", "Ti", "Ti", "Ti", "Ti", "Ti", "Ti", "Ti", "Ti", "Ti", "Ti", "Ti", "Ti", "Ti", "Ti", "Ti", "Ti", "Ti", "Ti", "Ti", "Ti", "Ti", "Ti", "Ti", "Ti", "Ti", "Ti", "Ti", "Ti", "Ti", "Ti", "Ti", "Ti", "Ti", "Ti", "Ti", "Ti", "Ti", "Ti", "Ti", "Ti", "Ti", "Ti", "Ti", "Ti", "Ti", "Ti", "Ti", "Ti", "Ti", "Ti", "P"], "cell": [[9.2738, 0.0, 0.0], [0.0, 10.582654, 0.0], [2.086605, -4.938572, 19.524311]], "positions": [[8.257394, 0.009216, 15.12886], [10.472939, 6.103841, 14.885282], [7.579386, 2.856291, 15.824337], [10.335951, -1.526168, 15.5324], [7.971786, 5.652639, 16.37667], [10.206067, 1.220465, 16.442259], [7.911488, -2.038121, 17.14132], [10.079799, 4.089286, 16.922541], [7.888145, 0.747385, 17.988426], [10.256491, -3.667285, 17.597081], [7.800811, 3.579248, 18.539405], [10.17708, -0.880553, 18.406427], [7.897352, -4.070465, 19.061201], [10.178685, 2.015613, 19.145811], [1.119942, 3.689102, 0.456795], [3.426724, 9.790823, 0.232361], [1.153117, 6.526573, 1.173998], [3.387983, 2.015318, 0.852858], [1.020258, 9.390214, 1.850714], [3.502349, 4.83472, 1.638423], [1.210406, 1.605845, 2.670032], [3.392842, 7.713825, 2.346218], [1.177437, 4.48912, 3.149521], [3.260166, -0.109489, 3.027112], [1.081614, 7.30436, 4.018362], [3.810439, 2.631111, 3.638203], [0.842819, -0.389958, 4.641935], [3.183732, 5.670564, 4.384237], [9.222928, 2.645127, 14.116949], [3.203838, -2.699844, 14.478082], [8.823214, 5.311454, 13.411036], [1.923919, 0.826433, 13.750919], [9.506139, -2.414118, 12.811306], [2.114921, 3.763433, 13.083283], [9.10676, 0.424638, 12.202221], [2.177159, 6.504207, 12.124021], [9.157128, 3.351733, 11.361261], [2.365243, -1.209591, 11.807196], [9.146653, 6.113465, 10.523848], [2.177777, 1.674241, 11.039675], [9.278125, -1.605229, 10.167399], [2.266268, 4.466061, 10.143817], [9.193469, 1.268574, 9.417793], [2.158109, 7.385826, 9.449831], [9.251218, 4.054446, 8.464127], [2.281316, -0.363847, 8.987398], [9.085232, 6.999265, 7.799628], [2.304887, 2.403023, 8.170221], [9.226949, -0.794351, 7.471132], [2.353194, 5.331526, 7.400344], [9.398854, 1.881361, 6.546616], [1.896471, 8.160923, 6.728687], [9.590992, 4.995978, 5.824261], [2.63765, 0.407945, 6.060821], [8.191963, 8.42249, 5.126256], [2.19362, 3.077337, 5.438284], [3.620188, 0.006335, 15.13037], [5.827416, 6.106268, 14.886047], [2.930189, 2.864459, 15.829978], [5.68543, -1.530294, 15.509837], [3.326434, 5.655113, 16.411415], [5.59421, 1.204714, 16.438858], [3.281781, -2.029879, 17.207479], [5.439216, 4.069917, 16.901109], [3.234852, 0.778987, 17.966245], [5.580356, -3.683804, 17.575784], [3.155598, 3.624802, 18.585621], [5.547593, -0.859251, 18.390771], [3.230367, -4.13612, 19.244927], [5.571382, 1.992407, 19.128004], [5.761753, 3.59884, 0.453102], [7.97739, 9.830361, 0.286693], [5.794913, 6.428857, 1.243907], [8.14515, 2.048367, 0.974877], [5.680171, 9.164165, 1.874394], [8.092013, 4.889005, 1.639654], [5.682319, 1.301775, 2.043045], [8.0778, 7.752119, 2.368337], [5.923076, 4.175902, 3.274021], [7.890443, 0.014426, 3.142737], [5.715914, 7.181201, 3.995228], [8.41648, 2.803989, 3.849976], [5.459778, -0.461289, 4.572874], [7.822487, 5.706804, 4.437397], [4.580841, 2.643175, 14.120044], [7.847527, -2.691734, 14.460945], [4.176816, 5.317918, 13.42262], [6.553991, 0.820104, 13.755527], [4.853863, -2.411023, 12.808624], [6.746612, 3.768989, 13.109285], [4.465133, 0.431088, 12.184365], [6.812603, 6.502871, 12.14542], [4.52756, 3.356762, 11.364216], [7.004474, -1.22394, 11.829195], [4.513055, 6.126819, 10.533932], [6.807045, 1.662356, 11.086034], [4.601242, -1.607176, 10.142311], [6.910879, 4.495345, 10.191996], [4.520799, 1.29627, 9.401426], [6.81929, 7.443221, 9.494299], [4.671849, 4.094801, 8.49106], [6.914128, -0.381312, 9.082359], [4.414761, 7.037528, 7.839212], [6.900404, 2.309752, 8.364242], [4.612115, -0.691042, 7.403826], [6.941376, 5.573476, 7.456421], [4.71126, 2.065308, 6.456433], [6.478748, 8.225132, 6.727502], [4.862999, 5.026808, 5.872606], [7.193627, 0.479974, 6.22921], [3.592438, 8.340431, 5.125526], [7.128463, 3.469106, 6.03809], [6.261022, 1.806402, 4.374982]]}, "relaxed_by_dft_angstrom": {"symbols": ["Ti", "Ti", "Ti", "Ti", "Ti", "Ti", "Ti", "Ti", "Ti", "Ti", "Ti", "Ti", "Ti", "Ti", "Ti", "Ti", "Ti", "Ti", "Ti", "Ti", "Ti", "Ti", "Ti", "Ti", "Ti", "Ti", "Ti", "Ti", "Ti", "Ti", "Ti", "Ti", "Ti", "Ti", "Ti", "Ti", "Ti", "Ti", "Ti", "Ti", "Ti", "Ti", "Ti", "Ti", "Ti", "Ti", "Ti", "Ti", "Ti", "Ti", "Ti", "Ti", "Ti", "Ti", "Ti", "Ti", "Ti", "Ti", "Ti", "Ti", "Ti", "Ti", "Ti", "Ti", "Ti", "Ti", "Ti", "Ti", "Ti", "Ti", "Ti", "Ti", "Ti", "Ti", "Ti", "Ti", "Ti", "Ti", "Ti", "Ti", "Ti", "Ti", "Ti", "Ti", "Ti", "Ti", "Ti", "Ti", "Ti", "Ti", "Ti", "Ti", "Ti", "Ti", "Ti", "Ti", "Ti", "Ti", "Ti", "Ti", "Ti", "Ti", "Ti", "Ti", "Ti", "Ti", "Ti", "Ti", "Ti", "Ti", "Ti", "Ti", "P"], "cell": [[9.2738, 0.0, 0.0], [0.0, 10.582654, 0.0], [2.086605, -4.938572, 19.524311]], "positions": [[8.268513, 0.006995, 15.112707], [10.480081, 6.093717, 14.885815], [7.577892, 2.84733, 15.83462], [10.336146, -1.526262, 15.524924], [7.97219, 5.636821, 16.359711], [10.198405, 1.211262, 16.437297], [7.89879, -2.054584, 17.120286], [10.077387, 4.078322, 16.925781], [7.876867, 0.73191, 17.987365], [10.261695, -3.669113, 17.584865], [7.789072, 3.575471, 18.529677], [10.169173, -0.898385, 18.377235], [7.899185, -4.091405, 19.068642], [10.163467, 2.020084, 19.138433], [1.121901, 3.692927, 0.442076], [3.415836, 9.774647, 0.244811], [1.137348, 6.539072, 1.191139], [3.3991, 2.009905, 0.842599], [1.019969, 9.404391, 1.869413], [3.494264, 4.820532, 1.609522], [1.233289, 1.608209, 2.66831], [3.386919, 7.716713, 2.354128], [1.164145, 4.491081, 3.123522], [3.261657, -0.073589, 3.062119], [1.063144, 7.33553, 4.032338], [3.82307, 2.686966, 3.684446], [0.807527, -0.358369, 4.687021], [3.170297, 5.635633, 4.350784], [9.228308, 2.649796, 14.119217], [3.202816, -2.701179, 14.479501], [8.835081, 5.316991, 13.413472], [1.928637, 0.827127, 13.762398], [9.509781, -2.411142, 12.808246], [2.125239, 3.776035, 13.094152], [9.11745, 0.434788, 12.2065], [2.186391, 6.501354, 12.13624], [9.166342, 3.369096, 11.370073], [2.370474, -1.199947, 11.805707], [9.165024, 6.121306, 10.528306], [2.177265, 1.689761, 11.067493], [9.279309, -1.601528, 10.164391], [2.300548, 4.471764, 10.137841], [9.198815, 1.269126, 9.443456], [2.173756, 7.394031, 9.466448], [9.26645, 4.065201, 8.47748], [2.286556, -0.353362, 9.006648], [9.084871, 7.051464, 7.819708], [2.306633, 2.421603, 8.183833], [9.238278, -0.751218, 7.477658], [2.345463, 5.349629, 7.39636], [9.38848, 1.908674, 6.570323], [1.913098, 8.16837, 6.754478], [9.574405, 4.998082, 5.8271], [2.642992, 0.394083, 6.067063], [8.143302, 8.420967, 5.12449], [2.126782, 3.032654, 5.405468], [3.623017, -0.000459, 15.126192], [5.829679, 6.09858, 14.884619], [2.92813, 2.852064, 15.840396], [5.686704, -1.544223, 15.484833], [3.322345, 5.635962, 16.394757], [5.579425, 1.187849, 16.438602], [3.282905, -2.03816, 17.193537], [5.431477, 4.054259, 16.900327], [3.217971, 0.769287, 17.97711], [5.578878, -3.711701, 17.566863], [3.152699, 3.621972, 18.591797], [5.537645, -0.87918, 18.366552], [3.24265, -4.151466, 19.223396], [5.550303, 1.984962, 19.115592], [5.757024, 3.582968, 0.406003], [7.988993, 9.818777, 0.268822], [5.767478, 6.460011, 1.2142], [8.170782, 2.03686, 0.969227], [5.685108, 9.203442, 1.871143], [8.076054, 4.884223, 1.589359], [5.728898, 1.379553, 2.126415], [8.056408, 7.738744, 2.383116], [5.922089, 4.1818, 3.254774], [7.868191, 0.046512, 3.217637], [5.693232, 7.10706, 4.008572], [8.451229, 2.813184, 3.844502], [5.442074, -0.513234, 4.565784], [7.857473, 5.679731, 4.37804], [4.578992, 2.640627, 14.118888], [7.855463, -2.690201, 14.450253], [4.190846, 5.320768, 13.421232], [6.546625, 0.820402, 13.76798], [4.849058, -2.415763, 12.796107], [6.755416, 3.768307, 13.118253], [4.476131, 0.428017, 12.184412], [6.825077, 6.498451, 12.148054], [4.536143, 3.354957, 11.370232], [7.01107, -1.217093, 11.839485], [4.525108, 6.129447, 10.54413], [6.81383, 1.676409, 11.089249], [4.610381, -1.612799, 10.138063], [6.925565, 4.505539, 10.195302], [4.509387, 1.287183, 9.428497], [6.828175, 7.433754, 9.513269], [4.72682, 4.11731, 8.449013], [6.911676, -0.362984, 9.085744], [4.417692, 7.026503, 7.85896], [6.910567, 2.299789, 8.339731], [4.595694, -0.703524, 7.393271], [6.977321, 5.611636, 7.404107], [4.719863, 2.006572, 6.458188], [6.502392, 8.2542, 6.767323], [4.839291, 5.017276, 5.868111], [7.22143, 0.471331, 6.20545], [3.584005, 8.285879, 5.118148], [7.063235, 3.471126, 6.009346], [6.220825, 1.839777, 4.406994]]}}, {"cell": "Σ13(31-40) tilt boundary with one P", "site": "in place of one Ti, 0.6 Å from site 7, 10 neighbours at 2.43–2.86 Å and the next at 3.65", "energy_from_the_grain_eV": -0.771, "k_mesh": [4, 3, 2], "energy_eV": -278736.37238144997, "stress_GPa": [[-2.8165, -0.0642, -0.3882], [-0.0642, 0.1537, -0.6469], [-0.3882, -0.6469, -0.5994]], "total_site_moment_bohr_magnetons": 0.0, "start_made_by": "relaxation in the learned potential PET-MAD", "start_angstrom": {"symbols": ["Ti", "Ti", "Ti", "Ti", "Ti", "Ti", "Ti", "Ti", "Ti", "Ti", "Ti", "Ti", "Ti", "Ti", "Ti", "Ti", "Ti", "Ti", "Ti", "Ti", "Ti", "Ti", "Ti", "Ti", "Ti", "Ti", "Ti", "Ti", "P", "Ti", "Ti", "Ti", "Ti", "Ti", "Ti", "Ti", "Ti", "Ti", "Ti", "Ti", "Ti", "Ti", "Ti", "Ti", "Ti", "Ti", "Ti", "Ti", "Ti", "Ti", "Ti", "Ti", "Ti", "Ti", "Ti", "Ti", "Ti", "Ti", "Ti", "Ti", "Ti", "Ti", "Ti", "Ti", "Ti", "Ti", "Ti", "Ti", "Ti", "Ti", "Ti", "Ti", "Ti", "Ti", "Ti", "Ti", "Ti", "Ti", "Ti", "Ti", "Ti", "Ti", "Ti", "Ti", "Ti", "Ti", "Ti", "Ti", "Ti", "Ti", "Ti", "Ti", "Ti", "Ti", "Ti", "Ti", "Ti", "Ti", "Ti", "Ti", "Ti", "Ti", "Ti", "Ti", "Ti", "Ti", "Ti", "Ti", "Ti", "Ti", "Ti", "Ti"], "cell": [[9.2738, 0.0, 0.0], [0.0, 10.582654, 0.0], [2.086605, -4.938572, 19.524311]], "positions": [[8.253577, 0.024468, 15.090396], [10.44409, 6.20701, 14.998928], [7.822097, 3.064718, 15.810542], [10.337423, -1.422936, 15.523272], [8.010436, 5.811382, 16.605567], [10.243207, 1.487346, 16.135252], [7.960771, -1.967391, 17.198143], [10.237962, 4.286651, 17.062264], [7.985262, 0.887364, 17.864331], [10.323485, -3.515102, 17.718523], [7.898347, 3.721771, 18.592326], [10.250307, -0.697316, 18.30411], [7.982678, -4.004426, 19.35134], [10.278198, 2.146116, 19.000358], [1.194017, 3.739782, 0.424525], [3.511637, 9.880159, 0.28804], [1.198126, 6.616348, 1.132734], [3.576115, 2.155176, 0.99567], [1.142993, 9.433303, 1.934359], [3.508823, 5.008317, 1.56674], [1.303586, 1.672434, 2.66848], [3.467041, 7.779995, 2.33296], [1.164495, 4.538527, 3.114539], [3.420317, 0.083949, 3.122272], [1.060109, 7.266496, 4.006321], [3.809873, 2.892503, 3.717314], [0.912405, -0.395686, 4.643425], [3.122305, 5.727253, 4.44607], [8.886693, 2.200924, 13.761315], [3.162108, -2.660861, 14.445503], [8.792476, 5.142806, 13.580191], [1.843521, 0.78576, 13.587231], [9.477657, -2.484044, 12.821243], [1.87004, 3.606511, 13.597296], [9.036478, 0.326074, 12.043492], [2.078455, 6.257339, 12.242634], [9.168366, 3.176584, 11.411668], [2.324399, -1.362316, 11.768809], [9.090156, 5.998038, 10.582195], [2.174151, 1.511546, 10.949241], [9.212732, -1.749507, 10.090057], [2.215694, 4.382151, 10.210448], [9.126322, 1.211276, 9.356186], [2.128236, 7.244, 9.496658], [9.221795, 3.999849, 8.564087], [2.240715, -0.487657, 8.987255], [9.007343, 6.918057, 7.789216], [2.230914, 2.3304, 8.158154], [9.220929, -0.805249, 7.381587], [2.286208, 5.240098, 7.420277], [9.270472, 1.947463, 6.426415], [1.8851, 8.081185, 6.751633], [9.464893, 4.896499, 5.831561], [2.562042, 0.384069, 6.122437], [8.178556, 8.413333, 5.069655], [2.161907, 3.078484, 5.417705], [3.606968, 0.034787, 15.142696], [5.91662, 6.065557, 14.912093], [3.176032, 2.948938, 16.079644], [5.701832, -1.546275, 15.508695], [3.412482, 5.772552, 16.466406], [5.715744, 1.250421, 16.332749], [3.340798, -1.979308, 17.192369], [5.563857, 4.145134, 16.93538], [3.29919, 0.839459, 17.920591], [5.661874, -3.592526, 17.6999], [3.281253, 3.784386, 18.671152], [5.621326, -0.767923, 18.363722], [3.338561, -4.021756, 19.347682], [5.615506, 2.099852, 19.039756], [5.849437, 3.767727, 0.418201], [8.112118, 9.887571, 0.311058], [5.848548, 6.623002, 1.101595], [8.213102, 2.169923, 1.000424], [5.772235, 9.416303, 1.934458], [8.15082, 5.029767, 1.541092], [5.936153, 1.666708, 2.664417], [8.108093, 7.792414, 2.334853], [5.818148, 4.536424, 3.101465], [8.054018, 0.08845, 3.12313], [5.694063, 7.257708, 3.991606], [8.444483, 2.895417, 3.711841], [5.548428, -0.399274, 4.642842], [7.764662, 5.728745, 4.436345], [4.531532, 2.580403, 14.116673], [7.83515, -2.702062, 14.456603], [4.119622, 5.228969, 13.517172], [6.546803, 0.765236, 13.650974], [4.851293, -2.498107, 12.817147], [6.713469, 3.655332, 13.065934], [4.413706, 0.303693, 12.174877], [6.81582, 6.393065, 12.18608], [4.401731, 3.288055, 11.48007], [6.964591, -1.332486, 11.761978], [4.465615, 6.038267, 10.616904], [6.704885, 1.591618, 10.931325], [4.581515, -1.679147, 10.106469], [6.854669, 4.344803, 10.204431], [4.491433, 1.21236, 9.333178], [6.754099, 7.261516, 9.453244], [4.574755, 3.996611, 8.583933], [6.894516, -0.46323, 9.002528], [4.368357, 6.917206, 7.796131], [6.873562, 2.337095, 8.129674], [4.598587, -0.80683, 7.397016], [6.919927, 5.241249, 7.417437], [4.629985, 1.954902, 6.430401], [6.521813, 8.078921, 6.742443], [4.832908, 4.896649, 5.831973], [7.194398, 0.385298, 6.112799], [3.549433, 8.410303, 5.076105], [6.799897, 3.079556, 5.40462]]}, "relaxed_by_dft_angstrom": {"symbols": ["Ti", "Ti", "Ti", "Ti", "Ti", "Ti", "Ti", "Ti", "Ti", "Ti", "Ti", "Ti", "Ti", "Ti", "Ti", "Ti", "Ti", "Ti", "Ti", "Ti", "Ti", "Ti", "Ti", "Ti", "Ti", "Ti", "Ti", "Ti", "P", "Ti", "Ti", "Ti", "Ti", "Ti", "Ti", "Ti", "Ti", "Ti", "Ti", "Ti", "Ti", "Ti", "Ti", "Ti", "Ti", "Ti", "Ti", "Ti", "Ti", "Ti", "Ti", "Ti", "Ti", "Ti", "Ti", "Ti", "Ti", "Ti", "Ti", "Ti", "Ti", "Ti", "Ti", "Ti", "Ti", "Ti", "Ti", "Ti", "Ti", "Ti", "Ti", "Ti", "Ti", "Ti", "Ti", "Ti", "Ti", "Ti", "Ti", "Ti", "Ti", "Ti", "Ti", "Ti", "Ti", "Ti", "Ti", "Ti", "Ti", "Ti", "Ti", "Ti", "Ti", "Ti", "Ti", "Ti", "Ti", "Ti", "Ti", "Ti", "Ti", "Ti", "Ti", "Ti", "Ti", "Ti", "Ti", "Ti", "Ti", "Ti", "Ti", "Ti"], "cell": [[9.2738, 0.0, 0.0], [0.0, 10.582654, 0.0], [2.086605, -4.938572, 19.524311]], "positions": [[8.239443, 0.060186, 15.039307], [10.436499, 6.209573, 14.997768], [7.799817, 3.051702, 15.802169], [10.317274, -1.422072, 15.50097], [8.001369, 5.776953, 16.573698], [10.276242, 1.413281, 16.110859], [7.961609, -1.962356, 17.17952], [10.231139, 4.255935, 17.015704], [7.989464, 0.891618, 17.874038], [10.322656, -3.556108, 17.691753], [7.89499, 3.739197, 18.587687], [10.256327, -0.745319, 18.326986], [7.979138, -3.982231, 19.331873], [10.277195, 2.161768, 19.005444], [1.206406, 3.750607, 0.43497], [3.513462, 9.894357, 0.294585], [1.2022, 6.647971, 1.138661], [3.583762, 2.155147, 0.998132], [1.142835, 9.464469, 1.930633], [3.512054, 5.023967, 1.577059], [1.311704, 1.692023, 2.668442], [3.476736, 7.804265, 2.340374], [1.166748, 4.556253, 3.114787], [3.421879, 0.101758, 3.142682], [1.066109, 7.279168, 4.002698], [3.814353, 2.91031, 3.714389], [0.919518, -0.391538, 4.643788], [3.106107, 5.733523, 4.465168], [8.903812, 2.249384, 13.79115], [3.173757, -2.655197, 14.448436], [8.746997, 5.095114, 13.584317], [1.897724, 0.789967, 13.539857], [9.438452, -2.533767, 12.808505], [1.860724, 3.625455, 13.615028], [9.034048, 0.322917, 12.074774], [2.075617, 6.249199, 12.249092], [9.179546, 3.209473, 11.398166], [2.343028, -1.396451, 11.778966], [9.09569, 5.988871, 10.56712], [2.150279, 1.453887, 10.940511], [9.211296, -1.736498, 10.099525], [2.213472, 4.386662, 10.18597], [9.132846, 1.200645, 9.317588], [2.139464, 7.262148, 9.495536], [9.210899, 3.987774, 8.552986], [2.243025, -0.502499, 8.989347], [9.01701, 6.909953, 7.784724], [2.243504, 2.324249, 8.158788], [9.209402, -0.819546, 7.396854], [2.285383, 5.235751, 7.42739], [9.273141, 1.947264, 6.422768], [1.897972, 8.076892, 6.755981], [9.471524, 4.901334, 5.824527], [2.550798, 0.381782, 6.133422], [8.183414, 8.415698, 5.07666], [2.161779, 3.08012, 5.422569], [3.563062, 0.039797, 15.147714], [5.936968, 6.045025, 14.887524], [3.13678, 2.96797, 16.06675], [5.701782, -1.561903, 15.510555], [3.425924, 5.751227, 16.42775], [5.691471, 1.261038, 16.369355], [3.332701, -1.968052, 17.177759], [5.557268, 4.137802, 16.947458], [3.283729, 0.851774, 17.928511], [5.659847, -3.59394, 17.692899], [3.275459, 3.809964, 18.653924], [5.621817, -0.767022, 18.370228], [3.339391, -4.009356, 19.333297], [5.618857, 2.105687, 19.054503], [5.849482, 3.770076, 0.433369], [8.104878, 9.900032, 0.310182], [5.85557, 6.650206, 1.10899], [8.22325, 2.171856, 0.999382], [5.770191, 9.446235, 1.936926], [8.155539, 5.040229, 1.531917], [5.944052, 1.686361, 2.65717], [8.11903, 7.814088, 2.337095], [5.824836, 4.555879, 3.105588], [8.055425, 0.104099, 3.135348], [5.700629, 7.268131, 3.983446], [8.447152, 2.908534, 3.708537], [5.556412, -0.389944, 4.642989], [7.754676, 5.738311, 4.444771], [4.542559, 2.574508, 14.152638], [7.851471, -2.706185, 14.464853], [4.129472, 5.211419, 13.498283], [6.52036, 0.736528, 13.699735], [4.85778, -2.501407, 12.816666], [6.694125, 3.625192, 13.088819], [4.448274, 0.301742, 12.166468], [6.810303, 6.378695, 12.168825], [4.347441, 3.245881, 11.504588], [6.967566, -1.33847, 11.766732], [4.462301, 6.027716, 10.615095], [6.741152, 1.60735, 10.920521], [4.585007, -1.697418, 10.103127], [6.840502, 4.336119, 10.219945], [4.498689, 1.208972, 9.352328], [6.773557, 7.265593, 9.465896], [4.577728, 3.9894, 8.580626], [6.883357, -0.463502, 9.017867], [4.377986, 6.908096, 7.801766], [6.871922, 2.319325, 8.127493], [4.588038, -0.804337, 7.407524], [6.914548, 5.241097, 7.43027], [4.627721, 1.95798, 6.4237], [6.525665, 8.080299, 6.750952], [4.843755, 4.906836, 5.825596], [7.187392, 0.382439, 6.123236], [3.56134, 8.410823, 5.085931], [6.800632, 3.080665, 5.409112]]}}, {"cell": "Σ13(31-40) tilt boundary with one P", "site": "interstitial, with like sites only 2.13 Å apart, 9 neighbours at 2.43–2.86 Å and the next at 3.83", "energy_from_the_grain_eV": -0.728, "k_mesh": [4, 3, 2], "energy_eV": -281240.65599477326, "stress_GPa": [[-3.4445, -0.8085, -0.656], [-0.8085, -1.2416, -0.385], [-0.656, -0.385, -1.8712]], "total_site_moment_bohr_magnetons": 0.0, "start_made_by": "relaxation in the learned potential PET-MAD", "start_angstrom": {"symbols": ["Ti", "Ti", "Ti", "Ti", "Ti", "Ti", "Ti", "Ti", "Ti", "Ti", "Ti", "Ti", "Ti", "Ti", "Ti", "Ti", "Ti", "Ti", "Ti", "Ti", "Ti", "Ti", "Ti", "Ti", "Ti", "Ti", "Ti", "Ti", "Ti", "Ti", "Ti", "Ti", "Ti", "Ti", "Ti", "Ti", "Ti", "Ti", "Ti", "Ti", "Ti", "Ti", "Ti", "Ti", "Ti", "Ti", "Ti", "Ti", "Ti", "Ti", "Ti", "Ti", "Ti", "Ti", "Ti", "Ti", "Ti", "Ti", "Ti", "Ti", "Ti", "Ti", "Ti", "Ti", "Ti", "Ti", "Ti", "Ti", "Ti", "Ti", "Ti", "Ti", "Ti", "Ti", "Ti", "Ti", "Ti", "Ti", "Ti", "Ti", "Ti", "Ti", "Ti", "Ti", "Ti", "Ti", "Ti", "Ti", "Ti", "Ti", "Ti", "Ti", "Ti", "Ti", "Ti", "Ti", "Ti", "Ti", "Ti", "Ti", "Ti", "Ti", "Ti", "Ti", "Ti", "Ti", "Ti", "Ti", "Ti", "Ti", "Ti", "Ti", "P"], "cell": [[9.2738, 0.0, 0.0], [0.0, 10.582654, 0.0], [2.086605, -4.938572, 19.524311]], "positions": [[8.216056, 0.124132, 15.047882], [10.530237, 6.082853, 14.937695], [8.130059, 2.921241, 15.820278], [10.202715, -1.597608, 15.494746], [8.119282, 5.787061, 16.55707], [10.531188, 1.267484, 16.363552], [7.947414, -1.939956, 17.165334], [10.407928, 4.140939, 17.191261], [8.062407, 0.900803, 17.867848], [10.340503, -3.514485, 17.729106], [8.035115, 3.731181, 18.689511], [10.300745, -0.752641, 18.356458], [8.024066, -4.005311, 19.33332], [10.349314, 2.08473, 19.114877], [1.240517, 3.760723, 0.41118], [3.561824, 9.901861, 0.310476], [1.273839, 6.628692, 1.151114], [3.619748, 2.166773, 1.030392], [1.185892, 9.452008, 1.944525], [3.546489, 5.013361, 1.549823], [1.315897, 1.688069, 2.689], [3.517854, 7.830907, 2.317738], [1.220019, 4.524817, 3.090123], [3.425849, 0.107527, 3.135548], [1.079138, 7.323044, 3.970073], [3.804077, 2.902748, 3.729752], [0.893751, -0.352714, 4.664432], [3.152481, 5.769482, 4.35301], [10.448225, 3.289651, 14.528456], [3.104799, -2.709336, 14.428167], [8.580322, 5.11325, 13.666558], [1.418073, 0.603445, 13.636525], [9.425862, -2.736217, 12.762424], [1.641697, 4.140687, 12.383293], [8.853891, -0.044452, 12.072113], [2.438283, 6.624356, 11.923439], [8.523438, 2.616797, 12.450541], [2.142577, -1.316813, 11.750123], [9.224857, 5.866662, 10.625604], [2.005134, 1.578191, 11.129144], [9.146177, -1.833215, 10.051051], [2.525954, 4.568683, 9.911724], [8.878742, 1.224282, 9.511406], [2.095653, 7.29987, 9.311263], [9.150718, 4.158832, 8.190581], [2.134617, -0.375859, 9.055137], [9.019015, 6.964258, 7.675403], [2.020736, 2.343038, 8.313587], [9.174366, -0.720504, 7.425746], [2.329482, 5.314703, 7.245386], [9.225827, 1.952108, 6.430873], [1.879212, 8.18655, 6.709657], [9.496004, 5.023761, 5.673982], [2.538429, 0.45056, 6.137999], [8.182124, 8.444763, 5.065581], [2.124737, 3.117048, 5.480541], [3.545812, -0.001961, 15.024166], [5.769925, 6.148912, 15.048663], [3.680259, 3.147729, 15.849439], [5.602797, -1.542654, 15.506582], [3.415315, 5.813163, 16.672843], [5.809182, 1.283794, 16.234039], [3.31568, -1.933321, 17.167514], [5.836161, 4.229139, 17.09583], [3.453233, 0.889003, 17.936939], [5.723488, -3.532716, 17.741586], [3.425214, 3.703573, 18.665301], [5.668327, -0.743813, 18.355404], [3.386864, -3.981046, 19.356003], [5.733239, 2.10929, 19.044576], [5.881786, 3.772323, 0.401826], [8.218285, 9.894736, 0.310811], [5.894907, 6.605069, 1.155059], [8.240254, 2.15895, 1.02745], [5.821851, 9.471219, 1.928276], [8.191576, 5.002261, 1.580358], [5.951684, 1.694474, 2.694206], [8.131184, 7.830392, 2.331188], [5.823068, 4.531844, 3.094987], [8.067181, 0.103269, 3.129842], [5.705657, 7.317618, 4.007291], [8.450777, 2.900474, 3.714659], [5.531249, -0.359329, 4.644954], [7.767792, 5.784488, 4.344829], [3.69045, 2.222416, 13.32223], [7.738996, -2.73547, 14.442393], [3.975927, 5.049219, 13.542599], [6.189981, 0.612436, 13.622846], [4.828031, -2.621324, 12.8289], [6.171968, 3.507986, 13.8567], [4.299738, 0.017998, 12.047383], [6.642126, 5.992732, 12.244774], [4.72159, 3.447449, 11.290136], [6.844978, -1.646751, 11.716448], [4.653697, 6.034408, 10.362893], [6.544332, 1.301729, 11.049431], [4.493737, -1.812617, 10.047083], [7.198334, 4.030123, 10.246734], [4.331441, 1.2825, 9.381667], [6.896558, 7.042835, 9.455713], [4.734988, 4.026264, 8.428679], [6.778213, -0.584056, 9.026807], [4.386059, 6.967398, 7.725496], [6.765665, 2.199561, 8.128147], [4.510578, -0.727432, 7.39281], [6.91391, 5.337181, 7.241918], [4.577514, 1.994395, 6.431104], [6.514077, 8.15803, 6.764919], [4.853175, 4.968659, 5.742851], [7.180282, 0.405091, 6.087229], [3.53358, 8.454804, 5.056396], [6.81259, 3.123155, 5.469525], [0.443263, 3.351062, 10.374779]]}, "relaxed_by_dft_angstrom": {"symbols": ["Ti", "Ti", "Ti", "Ti", "Ti", "Ti", "Ti", "Ti", "Ti", "Ti", "Ti", "Ti", "Ti", "Ti", "Ti", "Ti", "Ti", "Ti", "Ti", "Ti", "Ti", "Ti", "Ti", "Ti", "Ti", "Ti", "Ti", "Ti", "Ti", "Ti", "Ti", "Ti", "Ti", "Ti", "Ti", "Ti", "Ti", "Ti", "Ti", "Ti", "Ti", "Ti", "Ti", "Ti", "Ti", "Ti", "Ti", "Ti", "Ti", "Ti", "Ti", "Ti", "Ti", "Ti", "Ti", "Ti", "Ti", "Ti", "Ti", "Ti", "Ti", "Ti", "Ti", "Ti", "Ti", "Ti", "Ti", "Ti", "Ti", "Ti", "Ti", "Ti", "Ti", "Ti", "Ti", "Ti", "Ti", "Ti", "Ti", "Ti", "Ti", "Ti", "Ti", "Ti", "Ti", "Ti", "Ti", "Ti", "Ti", "Ti", "Ti", "Ti", "Ti", "Ti", "Ti", "Ti", "Ti", "Ti", "Ti", "Ti", "Ti", "Ti", "Ti", "Ti", "Ti", "Ti", "Ti", "Ti", "Ti", "Ti", "Ti", "Ti", "P"], "cell": [[9.2738, 0.0, 0.0], [0.0, 10.582654, 0.0], [2.086605, -4.938572, 19.524311]], "positions": [[8.190876, 0.183485, 15.091206], [10.578149, 6.14228, 14.868691], [8.013098, 2.903078, 15.823326], [10.234328, -1.554279, 15.497144], [8.177638, 5.750775, 16.478597], [10.470792, 1.325461, 16.37418], [7.993322, -1.952475, 17.161041], [10.346196, 4.114089, 17.120018], [8.060576, 0.879018, 17.887873], [10.37353, -3.549007, 17.730258], [8.007237, 3.759813, 18.658034], [10.338225, -0.765744, 18.344671], [8.04513, -4.022401, 19.3431], [10.331813, 2.101464, 19.131297], [1.277158, 3.751945, 0.426981], [3.55573, 9.89645, 0.344329], [1.318765, 6.648429, 1.139942], [3.660382, 2.175542, 1.038085], [1.203796, 9.450849, 1.957087], [3.593691, 5.007936, 1.554052], [1.359737, 1.694066, 2.703012], [3.556822, 7.828051, 2.338375], [1.260001, 4.558773, 3.078354], [3.468623, 0.108304, 3.133338], [1.106883, 7.288582, 3.98183], [3.854929, 2.899836, 3.752975], [0.917552, -0.366298, 4.681765], [3.18441, 5.753027, 4.380264], [10.416556, 3.331103, 14.59191], [3.104288, -2.639449, 14.381726], [8.502378, 5.140717, 13.682458], [1.32436, 0.641264, 13.678697], [9.412691, -2.768589, 12.745862], [1.531363, 4.188901, 12.427892], [8.794525, -0.095543, 12.108314], [2.426549, 6.610717, 11.911576], [8.448753, 2.548697, 12.512431], [2.123774, -1.32398, 11.775573], [9.24772, 5.871458, 10.54588], [1.89533, 1.527339, 11.149292], [9.098913, -1.847255, 10.040347], [2.470874, 4.556025, 9.948567], [8.816845, 1.201159, 9.522697], [2.12734, 7.33726, 9.305287], [9.198299, 4.14494, 8.145331], [2.08102, -0.377062, 9.079604], [9.03405, 6.944734, 7.637279], [2.0085, 2.323279, 8.284398], [9.117901, -0.729969, 7.451673], [2.347746, 5.357968, 7.244064], [9.263552, 1.905472, 6.379504], [1.89014, 8.192923, 6.713149], [9.57664, 4.98674, 5.645125], [2.579081, 0.443074, 6.133503], [8.206235, 8.45376, 5.051047], [2.181483, 3.115403, 5.503737], [3.505589, 0.070295, 15.064939], [5.799636, 6.190415, 15.048455], [3.701427, 3.164977, 15.729251], [5.64554, -1.488575, 15.525743], [3.438614, 5.795393, 16.607202], [5.744254, 1.286417, 16.285137], [3.374959, -1.95, 17.149043], [5.783126, 4.27127, 17.06365], [3.436037, 0.907459, 17.926903], [5.768232, -3.556035, 17.743287], [3.393117, 3.724492, 18.619347], [5.69083, -0.750033, 18.373745], [3.41427, -3.982917, 19.354227], [5.733013, 2.13372, 19.033755], [5.933649, 3.756824, 0.41592], [8.232442, 9.895805, 0.316455], [5.913667, 6.623559, 1.16008], [8.280744, 2.148355, 1.036353], [5.860725, 9.459029, 1.931916], [8.230121, 5.013025, 1.574059], [5.993443, 1.691973, 2.71084], [8.180285, 7.794882, 2.345366], [5.882161, 4.548236, 3.090522], [8.104931, 0.107178, 3.151341], [5.73988, 7.306126, 4.013268], [8.481635, 2.912862, 3.716028], [5.538807, -0.372547, 4.670977], [7.758827, 5.758412, 4.432736], [3.637877, 2.206543, 13.278966], [7.745374, -2.674944, 14.414153], [3.903064, 5.072278, 13.461706], [6.10465, 0.676395, 13.674181], [4.844358, -2.682737, 12.869355], [6.091919, 3.573198, 13.798358], [4.27642, -0.054707, 12.092732], [6.711763, 6.070829, 12.18212], [4.673026, 3.441739, 11.234391], [6.817669, -1.65616, 11.727631], [4.677952, 5.992427, 10.339504], [6.471696, 1.28925, 11.090673], [4.45542, -1.834147, 10.047722], [7.186595, 4.049151, 10.268152], [4.268684, 1.249334, 9.38684], [6.897422, 7.092498, 9.434655], [4.692231, 3.99326, 8.410047], [6.725375, -0.590229, 9.040946], [4.415512, 6.964251, 7.686752], [6.742416, 2.192355, 8.156983], [4.472989, -0.750453, 7.414828], [6.90076, 5.313282, 7.315494], [4.625111, 1.944882, 6.439983], [6.550513, 8.150221, 6.757841], [4.908954, 4.945009, 5.727089], [7.211806, 0.3996, 6.069182], [3.54836, 8.45214, 5.049446], [6.843668, 3.12231, 5.484042], [0.364042, 3.329174, 10.394573]]}}, {"cell": "clean (10-11) twin boundary", "k_mesh": [4, 6, 1], "energy_eV": -210366.14538684112, "stress_GPa": [[1.9174, 0.0083, -0.1148], [0.0083, -0.379, 0.297], [-0.1148, 0.297, -0.4918]], "total_site_moment_bohr_magnetons": 0.0, "start_made_by": "relaxation in the learned potential PET-MAD", "start_angstrom": {"symbols": ["Ti", "Ti", "Ti", "Ti", "Ti", "Ti", "Ti", "Ti", "Ti", "Ti", "Ti", "Ti", "Ti", "Ti", "Ti", "Ti", "Ti", "Ti", "Ti", "Ti", "Ti", "Ti", "Ti", "Ti", "Ti", "Ti", "Ti", "Ti", "Ti", "Ti", "Ti", "Ti", "Ti", "Ti", "Ti", "Ti", "Ti", "Ti", "Ti", "Ti", "Ti", "Ti", "Ti", "Ti", "Ti", "Ti", "Ti", "Ti", "Ti", "Ti", "Ti", "Ti", "Ti", "Ti", "Ti", "Ti", "Ti", "Ti", "Ti", "Ti", "Ti", "Ti", "Ti", "Ti", "Ti", "Ti", "Ti", "Ti", "Ti", "Ti", "Ti", "Ti", "Ti", "Ti", "Ti", "Ti", "Ti", "Ti", "Ti", "Ti", "Ti", "Ti", "Ti", "Ti"], "cell": [[8.8053, -0.0, 0.0], [-1.46755, 5.287906, 0.0], [-0.073378, 0.969449, 31.313173]], "positions": [[3.486124, 5.436102, 23.640529], [3.490704, 1.723911, 25.576501], [2.013436, 4.234139, 25.853377], [0.542851, 2.951038, 27.968863], [3.483304, 5.728514, 27.950425], [2.016021, 4.259084, 30.094539], [0.551189, 1.717879, 30.318815], [3.560421, 4.540173, 1.024664], [2.095589, 1.998968, 1.24894], [0.628306, 0.529538, 3.393053], [3.568759, 3.307015, 3.374616], [2.098174, 2.023913, 5.490102], [3.556006, 4.534141, 5.766978], [0.625486, 0.82195, 7.702949], [2.029194, 2.969499, 23.308551], [0.556047, 1.35005, 21.420337], [3.504996, 4.187497, 21.060325], [2.030999, 2.549173, 19.199311], [2.048123, 5.394744, 18.825165], [3.50841, 3.748591, 16.974285], [2.059592, 1.309107, 16.595718], [2.052018, 4.948945, 14.74776], [0.6032, 2.509461, 14.369194], [2.063487, 0.863308, 12.518314], [2.080611, 3.708879, 12.144168], [0.606614, 2.070555, 10.283154], [3.555563, 4.908002, 9.923141], [2.082416, 3.288553, 8.034928], [6.421224, 5.436102, 23.640529], [6.425804, 1.723911, 25.576501], [4.948536, 4.234139, 25.853377], [3.477951, 2.951038, 27.968863], [6.418404, 5.728514, 27.950425], [4.951121, 4.259084, 30.094539], [3.486289, 1.717879, 30.318815], [6.495521, 4.540173, 1.024664], [5.030689, 1.998968, 1.24894], [3.563406, 0.529538, 3.393053], [6.503859, 3.307015, 3.374616], [5.033274, 2.023913, 5.490102], [6.491106, 4.534141, 5.766978], [3.560586, 0.82195, 7.702949], [4.964294, 2.969499, 23.308551], [3.491147, 1.35005, 21.420337], [6.440096, 4.187497, 21.060325], [4.966099, 2.549173, 19.199311], [4.983223, 5.394744, 18.825165], [6.44351, 3.748591, 16.974285], [4.994692, 1.309107, 16.595718], [4.987118, 4.948945, 14.74776], [3.5383, 2.509461, 14.369194], [4.998587, 0.863308, 12.518314], [5.015711, 3.708879, 12.144168], [3.541714, 2.070555, 10.283154], [6.490663, 4.908002, 9.923141], [5.017516, 3.288553, 8.034928], [0.551024, 5.436102, 23.640529], [0.555604, 1.723911, 25.576501], [-0.921664, 4.234139, 25.853377], [6.413051, 2.951038, 27.968863], [0.548204, 5.728514, 27.950425], [-0.919079, 4.259084, 30.094539], [6.421389, 1.717879, 30.318815], [0.625321, 4.540173, 1.024664], [7.965789, 1.998968, 1.24894], [6.498506, 0.529538, 3.393053], [0.633659, 3.307015, 3.374616], [7.968374, 2.023913, 5.490102], [0.620906, 4.534141, 5.766978], [6.495686, 0.82195, 7.702949], [7.899394, 2.969499, 23.308551], [6.426247, 1.35005, 21.420337], [0.569896, 4.187497, 21.060325], [7.901199, 2.549173, 19.199311], [-0.886977, 5.394744, 18.825165], [0.57331, 3.748591, 16.974285], [7.929792, 1.309107, 16.595718], [-0.883082, 4.948945, 14.74776], [6.4734, 2.509461, 14.369194], [7.933687, 0.863308, 12.518314], [-0.854489, 3.708879, 12.144168], [6.476814, 2.070555, 10.283154], [0.620463, 4.908002, 9.923141], [-0.852684, 3.288553, 8.034928]]}, "relaxed_by_dft_angstrom": {"symbols": ["Ti", "Ti", "Ti", "Ti", "Ti", "Ti", "Ti", "Ti", "Ti", "Ti", "Ti", "Ti", "Ti", "Ti", "Ti", "Ti", "Ti", "Ti", "Ti", "Ti", "Ti", "Ti", "Ti", "Ti", "Ti", "Ti", "Ti", "Ti", "Ti", "Ti", "Ti", "Ti", "Ti", "Ti", "Ti", "Ti", "Ti", "Ti", "Ti", "Ti", "Ti", "Ti", "Ti", "Ti", "Ti", "Ti", "Ti", "Ti", "Ti", "Ti", "Ti", "Ti", "Ti", "Ti", "Ti", "Ti", "Ti", "Ti", "Ti", "Ti", "Ti", "Ti", "Ti", "Ti", "Ti", "Ti", "Ti", "Ti", "Ti", "Ti", "Ti", "Ti", "Ti", "Ti", "Ti", "Ti", "Ti", "Ti", "Ti", "Ti", "Ti", "Ti", "Ti", "Ti"], "cell": [[8.8053, 0.0, 0.0], [-1.46755, 5.287906, 0.0], [-0.073378, 0.969449, 31.313173]], "positions": [[3.495286, 5.414456, 23.63594], [3.494652, 1.707471, 25.536297], [2.023453, 4.215751, 25.852533], [0.554068, 2.956346, 27.962268], [3.489871, 5.748814, 27.931642], [2.02027, 4.261156, 30.074581], [0.552258, 1.728696, 30.354635], [3.559352, 4.529356, 0.988843], [2.09134, 1.996896, 1.268897], [0.621739, 0.509238, 3.411836], [3.557542, 3.301706, 3.381211], [2.088157, 2.042301, 5.490946], [3.552058, 4.550581, 5.807181], [0.616324, 0.843596, 7.707539], [2.031868, 2.946477, 23.2965], [0.565775, 1.336462, 21.414758], [3.506016, 4.17412, 21.056302], [2.039961, 2.541914, 19.194436], [2.046486, 5.387071, 18.822816], [3.515363, 3.746804, 16.9704], [2.055124, 1.305577, 16.597514], [2.056486, 4.952475, 14.745965], [0.596247, 2.511248, 14.373079], [2.065124, 0.870981, 12.520663], [2.071649, 3.716138, 12.149042], [0.605594, 2.083932, 10.287177], [3.545835, 4.92159, 9.92872], [2.079742, 3.311575, 8.046978], [6.430386, 5.414456, 23.63594], [6.429752, 1.707471, 25.536297], [4.958553, 4.215751, 25.852533], [3.489168, 2.956346, 27.962268], [6.424971, 5.748814, 27.931642], [4.95537, 4.261156, 30.074581], [3.487358, 1.728696, 30.354635], [6.494452, 4.529356, 0.988843], [5.02644, 1.996896, 1.268897], [3.556839, 0.509238, 3.411836], [6.492642, 3.301706, 3.381211], [5.023257, 2.042301, 5.490946], [6.487158, 4.550581, 5.807181], [3.551424, 0.843596, 7.707539], [4.966968, 2.946477, 23.2965], [3.500875, 1.336462, 21.414758], [6.441116, 4.17412, 21.056302], [4.975061, 2.541914, 19.194436], [4.981586, 5.387071, 18.822816], [6.450463, 3.746804, 16.9704], [4.990224, 1.305577, 16.597514], [4.991586, 4.952475, 14.745965], [3.531347, 2.511248, 14.373079], [5.000224, 0.870981, 12.520663], [5.006749, 3.716138, 12.149042], [3.540694, 2.083932, 10.287177], [6.480935, 4.92159, 9.92872], [5.014842, 3.311575, 8.046978], [0.560186, 5.414456, 23.63594], [0.559552, 1.707471, 25.536297], [-0.911647, 4.215751, 25.852533], [6.424268, 2.956346, 27.962268], [0.554771, 5.748814, 27.931642], [-0.91483, 4.261156, 30.074581], [6.422458, 1.728696, 30.354635], [0.624252, 4.529356, 0.988843], [7.96154, 1.996896, 1.268897], [6.491939, 0.509238, 3.411836], [0.622442, 3.301706, 3.381211], [7.958357, 2.042301, 5.490946], [0.616958, 4.550581, 5.807181], [6.486524, 0.843596, 7.707539], [7.902068, 2.946477, 23.2965], [6.435975, 1.336462, 21.414758], [0.570916, 4.17412, 21.056302], [7.910161, 2.541914, 19.194436], [-0.888614, 5.387071, 18.822816], [0.580263, 3.746804, 16.9704], [7.925324, 1.305577, 16.597514], [-0.878614, 4.952475, 14.745965], [6.466447, 2.511248, 14.373079], [7.935324, 0.870981, 12.520663], [-0.863451, 3.716138, 12.149042], [6.475794, 2.083932, 10.287177], [0.610735, 4.92159, 9.92872], [-0.855358, 3.311575, 8.046978]]}}, {"cell": "(10-11) twin boundary with one P", "site": "in place of one Ti, 0.1 Å from site 2, with like sites only 2.94 Å apart, 11 neighbours at 2.63–3.18 Å and the next at 4.01", "energy_from_the_grain_eV": -0.539, "k_mesh": [4, 6, 1], "energy_eV": -208623.329274996, "stress_GPa": [[1.567, -0.1953, -0.0888], [-0.1953, 0.6622, 0.3205], [-0.0888, 0.3205, 0.7017]], "total_site_moment_bohr_magnetons": 0.0, "start_made_by": "relaxation in the learned potential PET-MAD", "start_angstrom": {"symbols": ["Ti", "Ti", "Ti", "Ti", "Ti", "Ti", "Ti", "Ti", "Ti", "Ti", "Ti", "Ti", "Ti", "Ti", "Ti", "Ti", "Ti", "Ti", "Ti", "Ti", "Ti", "Ti", "Ti", "Ti", "Ti", "Ti", "Ti", "Ti", "Ti", "Ti", "Ti", "Ti", "Ti", "Ti", "Ti", "Ti", "Ti", "Ti", "Ti", "Ti", "Ti", "Ti", "Ti", "Ti", "Ti", "Ti", "Ti", "Ti", "Ti", "Ti", "Ti", "Ti", "Ti", "Ti", "Ti", "Ti", "Ti", "Ti", "Ti", "Ti", "Ti", "Ti", "Ti", "Ti", "Ti", "Ti", "P", "Ti", "Ti", "Ti", "Ti", "Ti", "Ti", "Ti", "Ti", "Ti", "Ti", "Ti", "Ti", "Ti", "Ti", "Ti", "Ti", "Ti"], "cell": [[8.8053, 0.0, 0.0], [-1.46755, 5.287906, 0.0], [-0.073378, 0.969449, 31.313173]], "positions": [[3.495891, 5.443065, 23.660928], [3.506352, 1.730754, 25.589701], [2.033649, 4.242803, 25.894997], [0.558608, 2.979922, 28.038404], [3.483205, 5.779575, 28.034076], [1.996103, 4.253463, 30.172316], [0.56809, 1.749912, 30.472357], [3.617591, 4.482038, 0.958037], [2.117849, 2.031769, 1.51478], [0.704036, 0.457579, 3.411306], [3.757451, 3.169351, 3.387847], [2.114686, 2.076636, 5.268156], [3.601242, 4.501868, 5.849527], [0.622481, 0.851769, 7.611969], [2.030119, 2.971065, 23.33252], [0.567682, 1.363684, 21.42649], [3.503984, 4.197735, 21.075742], [2.038347, 2.568853, 19.194079], [2.040208, 5.408833, 18.828833], [3.50918, 3.771195, 16.954151], [2.045165, 1.324421, 16.589369], [2.045167, 4.973432, 14.716438], [0.582636, 2.526341, 14.353165], [2.047928, 0.887543, 12.475951], [2.052157, 3.729275, 12.110416], [0.587827, 2.093048, 10.22259], [3.512108, 4.938063, 9.859152], [2.036773, 3.302922, 7.957827], [6.437372, 5.441865, 23.666221], [6.427954, 1.735052, 25.567745], [4.957785, 4.253262, 25.90775], [3.474177, 2.976194, 28.014181], [6.444999, 5.775914, 28.003055], [4.968114, 4.244212, 30.085758], [3.471312, 1.750851, 30.466393], [6.459065, 4.479584, 0.960449], [5.074324, 1.941993, 1.346237], [3.564535, 0.137445, 3.447218], [6.697488, 3.312544, 3.405031], [5.07535, 1.98285, 5.434671], [6.439631, 4.484657, 5.874467], [3.519687, 0.852247, 7.605503], [4.966021, 2.972202, 23.336463], [3.502136, 1.36576, 21.42934], [6.437412, 4.198041, 21.077108], [4.973858, 2.568396, 19.192363], [4.975223, 5.408745, 18.828266], [6.444249, 3.769702, 16.952063], [4.979421, 1.324996, 16.585724], [4.981076, 4.971799, 14.713038], [3.516308, 2.52897, 14.346513], [4.979982, 0.885273, 12.477775], [4.984448, 3.734891, 12.095832], [3.507255, 2.089398, 10.230807], [6.476165, 4.931914, 9.872396], [4.987503, 3.289802, 8.049723], [0.561883, 5.445715, 23.669512], [0.561338, 1.731592, 25.601154], [-0.908685, 4.244229, 25.890571], [6.440465, 2.977449, 27.987852], [0.562771, 5.769908, 27.993272], [-0.891174, 4.275647, 30.150656], [6.452206, 1.758676, 30.409875], [0.575024, 4.500769, 1.110724], [8.011071, 1.972584, 1.411032], [6.455033, 0.40842, 3.429512], [0.562976, 3.179829, 3.403028], [8.016455, 1.990658, 5.373526], [0.526201, 4.519263, 5.701997], [6.494907, 0.863746, 7.671], [7.908326, 2.971115, 23.329102], [6.436079, 1.365657, 21.430758], [0.569447, 4.198148, 21.0778], [7.907385, 2.567928, 19.194084], [-0.896126, 5.408187, 18.82692], [0.575276, 3.769953, 16.957982], [7.913084, 1.324238, 16.586221], [-0.887102, 4.971557, 14.719257], [6.450193, 2.528242, 14.340418], [7.928825, 0.88463, 12.482438], [-0.875093, 3.72836, 12.113018], [6.468894, 2.086305, 10.263261], [0.596041, 4.931787, 9.86795], [-0.860669, 3.313765, 7.981901]]}, "relaxed_by_dft_angstrom": {"symbols": ["Ti", "Ti", "Ti", "Ti", "Ti", "Ti", "Ti", "Ti", "Ti", "Ti", "Ti", "Ti", "Ti", "Ti", "Ti", "Ti", "Ti", "Ti", "Ti", "Ti", "Ti", "Ti", "Ti", "Ti", "Ti", "Ti", "Ti", "Ti", "Ti", "Ti", "Ti", "Ti", "Ti", "Ti", "Ti", "Ti", "Ti", "Ti", "Ti", "Ti", "Ti", "Ti", "Ti", "Ti", "Ti", "Ti", "Ti", "Ti", "Ti", "Ti", "Ti", "Ti", "Ti", "Ti", "Ti", "Ti", "Ti", "Ti", "Ti", "Ti", "Ti", "Ti", "Ti", "Ti", "Ti", "Ti", "P", "Ti", "Ti", "Ti", "Ti", "Ti", "Ti", "Ti", "Ti", "Ti", "Ti", "Ti", "Ti", "Ti", "Ti", "Ti", "Ti", "Ti"], "cell": [[8.8053, 0.0, 0.0], [-1.46755, 5.287906, 0.0], [-0.073378, 0.969449, 31.313173]], "positions": [[3.492801, 5.426886, 23.66131], [3.504284, 1.722173, 25.586403], [2.033996, 4.226955, 25.889699], [0.553609, 2.961796, 28.033933], [3.465638, 5.763011, 28.042337], [1.98056, 4.238411, 30.180878], [0.560738, 1.718577, 30.436709], [3.628637, 4.474334, 0.964745], [2.127651, 2.070941, 1.526718], [0.693142, 0.52558, 3.407425], [3.780955, 3.219808, 3.38135], [2.130867, 2.121604, 5.250485], [3.619407, 4.502528, 5.825557], [0.606452, 0.854518, 7.648247], [2.031073, 2.953202, 23.326916], [0.567317, 1.347098, 21.425441], [3.509579, 4.182606, 21.075524], [2.038873, 2.557559, 19.198705], [2.041683, 5.398001, 18.831136], [3.512068, 3.763811, 16.959148], [2.047354, 1.318277, 16.593937], [2.04462, 4.973827, 14.720441], [0.585625, 2.524598, 14.354115], [2.05104, 0.889199, 12.479319], [2.053341, 3.728628, 12.119063], [0.5791, 2.101134, 10.23875], [3.505079, 4.944224, 9.860625], [2.037888, 3.300435, 7.953733], [6.441305, 5.425605, 23.666144], [6.428688, 1.719225, 25.569121], [4.95631, 4.233184, 25.923879], [3.467346, 2.960493, 28.019295], [6.442424, 5.756309, 28.011151], [4.944723, 4.251214, 30.084969], [3.476848, 1.721974, 30.44967], [6.440541, 4.461557, 0.95636], [5.057058, 1.935404, 1.320049], [3.550211, 0.19687, 3.434765], [6.69046, 3.33643, 3.394907], [5.073534, 1.99275, 5.446744], [6.429411, 4.492436, 5.857828], [3.537888, 0.834633, 7.608407], [4.967344, 2.960196, 23.342285], [3.507182, 1.34999, 21.431953], [6.438361, 4.182214, 21.076598], [4.975921, 2.55587, 19.19223], [4.9792, 5.397801, 18.833303], [6.443667, 3.763702, 16.954529], [4.983082, 1.31784, 16.588232], [4.982241, 4.968914, 14.713014], [3.515573, 2.52872, 14.351737], [4.974506, 0.890718, 12.477734], [4.985753, 3.73629, 12.094528], [3.505744, 2.102889, 10.221569], [6.475806, 4.931194, 9.881422], [4.977209, 3.312162, 8.043217], [0.561515, 5.428194, 23.673763], [0.55968, 1.722335, 25.594593], [-0.915573, 4.227866, 25.893273], [6.436287, 2.948508, 27.993399], [0.55723, 5.751943, 27.98829], [-0.893752, 4.254994, 30.163196], [6.439014, 1.760918, 30.403679], [0.537715, 4.559763, 1.132674], [8.066299, 1.952477, 1.402174], [6.483241, 0.4835, 3.406571], [0.598693, 3.230738, 3.400608], [8.063016, 1.994832, 5.376415], [0.493025, 4.579286, 5.688086], [6.488544, 0.882835, 7.676444], [7.911227, 2.953696, 23.327702], [6.435472, 1.350779, 21.43582], [0.572272, 4.183352, 21.080984], [7.910968, 2.556207, 19.196911], [-0.891563, 5.396327, 18.82676], [0.578663, 3.762366, 16.957992], [7.914018, 1.319584, 16.587652], [-0.886093, 4.968306, 14.724392], [6.450094, 2.524672, 14.344779], [7.925735, 0.891989, 12.484508], [-0.879533, 3.734796, 12.116441], [6.469201, 2.089363, 10.263436], [0.601838, 4.940403, 9.871683], [-0.864548, 3.327495, 7.977522]]}}, {"cell": "(10-11) twin boundary with one P", "site": "in place of one Ti, 0.5 Å from site 3, with like sites only 2.87 Å apart, 9 neighbours at 2.49–2.75 Å and the next at 3.30", "energy_from_the_grain_eV": -0.349, "k_mesh": [4, 6, 1], "energy_eV": -208623.18584306302, "stress_GPa": [[2.6533, 0.2414, -0.1395], [0.2414, 0.3024, -0.1664], [-0.1395, -0.1664, -0.3117]], "total_site_moment_bohr_magnetons": 0.0, "start_made_by": "relaxation in the learned potential PET-MAD", "start_angstrom": {"symbols": ["Ti", "Ti", "Ti", "Ti", "Ti", "Ti", "Ti", "Ti", "Ti", "Ti", "Ti", "Ti", "Ti", "Ti", "Ti", "Ti", "Ti", "Ti", "Ti", "Ti", "Ti", "Ti", "Ti", "Ti", "Ti", "Ti", "Ti", "Ti", "Ti", "Ti", "Ti", "Ti", "Ti", "Ti", "Ti", "P", "Ti", "Ti", "Ti", "Ti", "Ti", "Ti", "Ti", "Ti", "Ti", "Ti", "Ti", "Ti", "Ti", "Ti", "Ti", "Ti", "Ti", "Ti", "Ti", "Ti", "Ti", "Ti", "Ti", "Ti", "Ti", "Ti", "Ti", "Ti", "Ti", "Ti", "Ti", "Ti", "Ti", "Ti", "Ti", "Ti", "Ti", "Ti", "Ti", "Ti", "Ti", "Ti", "Ti", "Ti", "Ti", "Ti", "Ti", "Ti"], "cell": [[8.8053, 0.0, 0.0], [-1.46755, 5.287906, 0.0], [-0.073378, 0.969449, 31.313173]], "positions": [[3.470667, 5.357469, 23.647513], [3.473261, 1.629609, 25.567913], [2.001819, 4.139608, 25.880503], [0.510848, 2.891991, 27.976513], [3.479195, 5.655854, 27.953916], [2.009141, 4.183703, 30.034842], [0.543385, 1.630299, 30.34408], [3.926033, 4.634908, 1.150104], [2.024588, 2.179786, 1.31723], [0.807045, 0.600816, 3.579947], [3.67735, 3.264728, 3.425412], [2.162376, 2.155804, 5.518811], [3.583758, 4.670604, 5.794515], [0.619687, 0.920676, 7.686847], [2.023768, 2.890964, 23.31886], [0.557759, 1.29706, 21.422014], [3.498518, 4.137721, 21.07139], [2.035043, 2.524369, 19.196954], [2.048853, 5.369402, 18.83213], [3.517207, 3.748027, 16.972945], [2.063176, 1.306987, 16.606184], [2.064648, 4.971526, 14.7519], [0.611464, 2.531054, 14.382442], [2.076514, 0.906827, 12.522023], [2.089381, 3.757429, 12.158634], [0.630031, 2.138153, 10.287801], [3.582707, 4.97483, 9.954543], [2.135044, 3.365988, 8.072085], [6.412749, 5.357462, 23.644366], [6.407843, 1.631387, 25.515283], [4.923626, 4.134693, 25.88226], [3.438834, 2.818106, 28.056216], [6.424149, 5.676526, 27.87108], [4.91233, 4.154067, 29.978795], [3.455597, 1.643681, 30.634938], [6.439082, 4.342296, 0.455299], [5.12466, 2.079374, 1.259548], [3.563471, 0.424293, 3.173279], [6.471254, 3.819409, 2.966557], [4.955332, 2.160525, 5.548122], [6.524076, 4.566416, 5.763166], [3.615384, 0.909647, 7.771961], [4.948621, 2.88995, 23.314555], [3.489971, 1.30295, 21.41768], [6.430332, 4.138276, 21.065204], [4.968417, 2.525587, 19.198605], [4.980426, 5.370599, 18.835401], [6.453342, 3.748023, 16.980723], [4.998291, 1.307266, 16.607166], [5.002621, 4.972023, 14.754499], [3.54594, 2.531479, 14.378141], [5.026435, 0.908822, 12.53347], [5.039697, 3.752423, 12.165914], [3.570087, 2.139514, 10.320713], [6.51017, 4.984079, 9.938562], [5.042152, 3.407425, 8.050216], [0.550971, 5.359852, 23.640404], [0.548813, 1.63999, 25.533064], [-0.926488, 4.148416, 25.826343], [6.418989, 2.895222, 27.934572], [0.491648, 5.656331, 27.963943], [-0.93393, 4.066692, 30.160535], [6.400329, 1.646606, 30.297165], [0.205105, 4.606401, 1.155468], [7.98648, 1.459892, 1.39668], [6.329147, 0.895602, 3.531118], [0.519835, 3.337259, 3.435864], [8.011447, 2.139041, 5.494083], [0.68989, 4.633004, 5.902209], [6.533383, 0.933747, 7.668252], [7.891452, 2.894137, 23.285568], [6.419781, 1.299104, 21.425408], [0.571038, 4.138303, 21.065168], [7.905411, 2.523019, 19.206076], [-0.886523, 5.368996, 18.834957], [0.580052, 3.747729, 16.975553], [7.935023, 1.305983, 16.612546], [-0.87092, 4.973001, 14.748261], [6.484984, 2.530452, 14.391672], [7.947545, 0.912494, 12.521991], [-0.843659, 3.755093, 12.153837], [6.493965, 2.143437, 10.27205], [0.636554, 4.977181, 9.923298], [-0.833966, 3.384406, 8.042121]]}, "relaxed_by_dft_angstrom": {"symbols": ["Ti", "Ti", "Ti", "Ti", "Ti", "Ti", "Ti", "Ti", "Ti", "Ti", "Ti", "Ti", "Ti", "Ti", "Ti", "Ti", "Ti", "Ti", "Ti", "Ti", "Ti", "Ti", "Ti", "Ti", "Ti", "Ti", "Ti", "Ti", "Ti", "Ti", "Ti", "Ti", "Ti", "Ti", "Ti", "P", "Ti", "Ti", "Ti", "Ti", "Ti", "Ti", "Ti", "Ti", "Ti", "Ti", "Ti", "Ti", "Ti", "Ti", "Ti", "Ti", "Ti", "Ti", "Ti", "Ti", "Ti", "Ti", "Ti", "Ti", "Ti", "Ti", "Ti", "Ti", "Ti", "Ti", "Ti", "Ti", "Ti", "Ti", "Ti", "Ti", "Ti", "Ti", "Ti", "Ti", "Ti", "Ti", "Ti", "Ti", "Ti", "Ti", "Ti", "Ti"], "cell": [[8.8053, 0.0, 0.0], [-1.46755, 5.287906, 0.0], [-0.073378, 0.969449, 31.313173]], "positions": [[3.486245, 5.338665, 23.652437], [3.492047, 1.629374, 25.564562], [2.022408, 4.132949, 25.893638], [0.513985, 2.883342, 27.994837], [3.504227, 5.646899, 27.93075], [2.032806, 4.157997, 30.026935], [0.533374, 1.599086, 30.331393], [3.879399, 4.674224, 1.196119], [2.046175, 2.218376, 1.291806], [0.738237, 0.662262, 3.521316], [3.647405, 3.338003, 3.422141], [2.127663, 2.176059, 5.471799], [3.557682, 4.691151, 5.78294], [0.576534, 0.911309, 7.706968], [2.031517, 2.880901, 23.324674], [0.569878, 1.285087, 21.423118], [3.508555, 4.123973, 21.074264], [2.042748, 2.513759, 19.201466], [2.051809, 5.357669, 18.834063], [3.522891, 3.739943, 16.972058], [2.061823, 1.299434, 16.613163], [2.063561, 4.971887, 14.755245], [0.612944, 2.527105, 14.378373], [2.070475, 0.902493, 12.509347], [2.083766, 3.754951, 12.171693], [0.624852, 2.151308, 10.290524], [3.54148, 4.976423, 9.947442], [2.111791, 3.354203, 8.038991], [6.433174, 5.343366, 23.642177], [6.4328, 1.610889, 25.528938], [4.949304, 4.115043, 25.873535], [3.47895, 2.817989, 28.037501], [6.44736, 5.625044, 27.887954], [4.937655, 4.128613, 30.017834], [3.466961, 1.58742, 30.562732], [6.450791, 4.365604, 0.565693], [5.076487, 2.083442, 1.254099], [3.54721, 0.530679, 3.235356], [6.444936, 3.850472, 3.00121], [4.911129, 2.156639, 5.543541], [6.510491, 4.526881, 5.745193], [3.603159, 0.910672, 7.76548], [4.965833, 2.876152, 23.314974], [3.501735, 1.285321, 21.423628], [6.440958, 4.1234, 21.064953], [4.974933, 2.512785, 19.19996], [4.98368, 5.358108, 18.839597], [6.45681, 3.741553, 16.9839], [5.001296, 1.299017, 16.609009], [4.998137, 4.965846, 14.747442], [3.535706, 2.526473, 14.375073], [5.022793, 0.914462, 12.527533], [5.032997, 3.755231, 12.153054], [3.555031, 2.148924, 10.311095], [6.503063, 4.981502, 9.953715], [5.020146, 3.426764, 8.059793], [0.560567, 5.347124, 23.652387], [0.554992, 1.634125, 25.551699], [-0.915464, 4.1393, 25.829692], [6.45581, 2.859052, 27.940882], [0.506658, 5.656974, 27.92988], [-0.914713, 4.093217, 30.206772], [6.43643, 1.607552, 30.271636], [0.294696, 4.642199, 1.179071], [7.958348, 1.536926, 1.346672], [6.358066, 0.948994, 3.521692], [0.504191, 3.377415, 3.443114], [8.032435, 2.113643, 5.511889], [0.65153, 4.667128, 5.872597], [6.509566, 0.950371, 7.648811], [7.904932, 2.878937, 23.29516], [6.433231, 1.284365, 21.428392], [0.577893, 4.124654, 21.074638], [7.916038, 2.511288, 19.204578], [-0.879407, 5.356893, 18.838147], [0.582167, 3.739159, 16.972696], [7.932493, 1.298156, 16.608724], [-0.867013, 4.969611, 14.74591], [6.477708, 2.527277, 14.398157], [7.940949, 0.916536, 12.526795], [-0.864467, 3.752108, 12.149428], [6.483641, 2.134374, 10.259311], [0.628887, 4.982861, 9.907638], [-0.845454, 3.386522, 8.044583]]}}, {"cell": "(10-11) twin boundary with one P", "site": "in place of one Ti, 0.4 Å from site 4, with like sites only 2.94 Å apart, 9 neighbours at 2.50–2.74 Å and the next at 3.31", "energy_from_the_grain_eV": -0.266, "k_mesh": [4, 6, 1], "energy_eV": -208623.10319790695, "stress_GPa": [[2.7666, 0.2688, -0.0635], [0.2688, 0.3787, 0.7005], [-0.0635, 0.7005, -0.4419]], "total_site_moment_bohr_magnetons": 0.0, "start_made_by": "relaxation in the learned potential PET-MAD", "start_angstrom": {"symbols": ["Ti", "Ti", "Ti", "Ti", "Ti", "Ti", "Ti", "Ti", "Ti", "Ti", "Ti", "Ti", "Ti", "Ti", "Ti", "Ti", "Ti", "Ti", "Ti", "Ti", "Ti", "Ti", "Ti", "Ti", "Ti", "Ti", "Ti", "Ti", "Ti", "P", "Ti", "Ti", "Ti", "Ti", "Ti", "Ti", "Ti", "Ti", "Ti", "Ti", "Ti", "Ti", "Ti", "Ti", "Ti", "Ti", "Ti", "Ti", "Ti", "Ti", "Ti", "Ti", "Ti", "Ti", "Ti", "Ti", "Ti", "Ti", "Ti", "Ti", "Ti", "Ti", "Ti", "Ti", "Ti", "Ti", "Ti", "Ti", "Ti", "Ti", "Ti", "Ti", "Ti", "Ti", "Ti", "Ti", "Ti", "Ti", "Ti", "Ti", "Ti", "Ti", "Ti", "Ti"], "cell": [[8.8053, 0.0, 0.0], [-1.46755, 5.287906, 0.0], [-0.073378, 0.969449, 31.313173]], "positions": [[3.5353, 5.507171, 23.630425], [3.897871, 1.638351, 25.706195], [2.079167, 4.039868, 25.896565], [0.435453, 3.019516, 27.997596], [3.305342, 5.64036, 28.092335], [1.960673, 4.124396, 30.080073], [0.52055, 1.602557, 30.336565], [3.56932, 4.461031, 0.967514], [2.044154, 1.943728, 1.28456], [0.608141, 0.452083, 3.444111], [3.533299, 3.256223, 3.380995], [2.0796, 2.005894, 5.497494], [3.52637, 4.522342, 5.812649], [0.598526, 0.83626, 7.708019], [2.040598, 3.024219, 23.308429], [0.617529, 1.411275, 21.442183], [3.550591, 4.248472, 21.090501], [2.068844, 2.62036, 19.224108], [2.065766, 5.458365, 18.863325], [3.525404, 3.806657, 16.973809], [2.074008, 1.361056, 16.6214], [2.064625, 4.996083, 14.745887], [0.602669, 2.551677, 14.381277], [2.066981, 0.896944, 12.524213], [2.066238, 3.741952, 12.149666], [0.600981, 2.092209, 10.294645], [3.538688, 4.93053, 9.934497], [2.072575, 3.300544, 8.059215], [6.435484, 5.510699, 23.560266], [6.484872, 1.876891, 25.041888], [4.960183, 4.730329, 25.959419], [3.620146, 2.922989, 28.00579], [6.613439, 5.312402, 28.068582], [4.894561, 4.187014, 30.07997], [3.433001, 1.63157, 30.438558], [6.455807, 4.427759, 0.935552], [5.01242, 1.924137, 1.264945], [3.537154, 0.459326, 3.39952], [6.47147, 3.256803, 3.361868], [4.998927, 2.018368, 5.486455], [6.473073, 4.51842, 5.80753], [3.541637, 0.834969, 7.718227], [5.016033, 3.103158, 23.370595], [3.543271, 1.42415, 21.470005], [6.44688, 4.248246, 21.038928], [4.995503, 2.608686, 19.170301], [4.999508, 5.457443, 18.793515], [6.480761, 3.803017, 16.983243], [4.991199, 1.360477, 16.589232], [5.007259, 4.992868, 14.761591], [3.529535, 2.552547, 14.375519], [5.005652, 0.896911, 12.532567], [5.003354, 3.741715, 12.156789], [3.538544, 2.092758, 10.299303], [6.470234, 4.931705, 9.93341], [5.005598, 3.302676, 8.053103], [0.589991, 5.535601, 23.840919], [0.199763, 1.579065, 25.719921], [-0.989382, 4.118399, 25.826017], [6.467928, 2.408656, 27.536021], [0.556653, 5.855582, 27.716174], [-0.830958, 4.137501, 30.154058], [6.391446, 1.746637, 30.323062], [0.566257, 4.467416, 1.051263], [7.948002, 1.887173, 1.289363], [6.470503, 0.456284, 3.443124], [0.597994, 3.241981, 3.408586], [7.938062, 2.016041, 5.494296], [0.610517, 4.515242, 5.836129], [6.472566, 0.834024, 7.705686], [7.944375, 3.034886, 23.224747], [6.44826, 1.418555, 21.333717], [0.622488, 4.264571, 21.152317], [7.958306, 2.624054, 19.217339], [-0.856962, 5.463821, 18.839104], [0.608928, 3.806411, 16.981586], [7.942982, 1.364175, 16.606673], [-0.863004, 4.995154, 14.757086], [6.472475, 2.553102, 14.378385], [7.939482, 0.895831, 12.531322], [-0.866186, 3.741068, 12.154477], [6.469897, 2.093112, 10.294655], [0.599682, 4.930425, 9.928413], [-0.870343, 3.301015, 8.058621]]}, "relaxed_by_dft_angstrom": {"symbols": ["Ti", "Ti", "Ti", "Ti", "Ti", "Ti", "Ti", "Ti", "Ti", "Ti", "Ti", "Ti", "Ti", "Ti", "Ti", "Ti", "Ti", "Ti", "Ti", "Ti", "Ti", "Ti", "Ti", "Ti", "Ti", "Ti", "Ti", "Ti", "Ti", "P", "Ti", "Ti", "Ti", "Ti", "Ti", "Ti", "Ti", "Ti", "Ti", "Ti", "Ti", "Ti", "Ti", "Ti", "Ti", "Ti", "Ti", "Ti", "Ti", "Ti", "Ti", "Ti", "Ti", "Ti", "Ti", "Ti", "Ti", "Ti", "Ti", "Ti", "Ti", "Ti", "Ti", "Ti", "Ti", "Ti", "Ti", "Ti", "Ti", "Ti", "Ti", "Ti", "Ti", "Ti", "Ti", "Ti", "Ti", "Ti", "Ti", "Ti", "Ti", "Ti", "Ti", "Ti"], "cell": [[8.8053, 0.0, 0.0], [-1.46755, 5.287906, 0.0], [-0.073378, 0.969449, 31.313173]], "positions": [[3.543748, 5.493032, 23.619649], [3.844148, 1.593246, 25.730929], [2.07309, 3.974118, 25.871127], [0.470767, 2.943655, 28.004909], [3.34876, 5.578127, 28.067394], [1.977563, 4.132204, 30.070954], [0.5297, 1.575135, 30.307582], [3.583153, 4.48155, 0.982484], [2.044594, 1.973463, 1.273746], [0.613847, 0.467232, 3.43696], [3.536909, 3.271726, 3.380433], [2.073032, 2.025604, 5.495468], [3.532327, 4.537591, 5.81156], [0.596676, 0.844809, 7.704328], [2.01955, 3.05099, 23.282759], [0.580566, 1.413366, 21.427925], [3.571175, 4.247569, 21.081689], [2.056307, 2.623617, 19.233176], [2.055625, 5.455086, 18.858703], [3.522956, 3.810367, 16.973728], [2.074502, 1.362338, 16.624067], [2.061463, 5.001037, 14.745272], [0.605245, 2.556506, 14.376859], [2.067034, 0.902347, 12.519526], [2.068752, 3.748529, 12.148616], [0.60115, 2.102047, 10.291419], [3.536824, 4.939729, 9.931503], [2.071818, 3.311508, 8.054706], [6.411748, 5.50134, 23.538579], [6.482141, 1.832887, 25.144817], [4.972306, 4.660956, 25.949523], [3.624223, 2.888432, 28.019723], [6.597011, 5.263031, 28.075723], [4.889805, 4.247085, 30.091459], [3.460089, 1.626678, 30.407639], [6.469909, 4.42661, 0.927584], [4.993919, 1.947747, 1.254894], [3.533294, 0.475386, 3.41251], [6.468131, 3.278614, 3.358644], [5.000255, 2.031897, 5.486131], [6.47146, 4.533072, 5.801945], [3.539277, 0.845624, 7.712468], [4.994903, 3.061055, 23.423231], [3.549569, 1.408051, 21.455131], [6.424257, 4.269854, 21.012055], [4.986109, 2.607825, 19.163379], [4.989939, 5.457708, 18.812502], [6.470868, 3.807612, 16.98345], [4.99568, 1.363804, 16.584747], [5.003661, 4.994619, 14.754205], [3.526572, 2.55698, 14.374549], [5.005116, 0.904598, 12.530183], [5.004212, 3.748437, 12.151483], [3.537844, 2.101256, 10.2956], [6.472891, 4.940257, 9.93201], [5.005869, 3.315313, 8.051774], [0.578421, 5.572344, 23.835192], [0.243986, 1.538315, 25.76459], [-0.963067, 4.114087, 25.835527], [6.488472, 2.360081, 27.587635], [0.573805, 5.735023, 27.767142], [-0.79231, 4.149095, 30.154294], [6.383401, 1.802133, 30.317413], [0.579404, 4.494821, 1.040461], [7.966871, 1.896922, 1.295795], [6.466121, 0.479332, 3.437606], [0.598654, 3.255195, 3.394542], [7.938092, 2.028431, 5.485491], [0.607487, 4.533675, 5.82321], [6.472725, 0.844318, 7.703457], [7.934483, 3.051214, 23.256737], [6.435158, 1.450551, 21.34663], [0.590212, 4.276025, 21.144418], [7.946426, 2.616781, 19.20245], [-0.855905, 5.464272, 18.837418], [0.60089, 3.802766, 16.977341], [7.93386, 1.364337, 16.603432], [-0.864531, 5.000438, 14.755982], [6.474964, 2.556479, 14.379017], [7.938736, 0.903086, 12.528639], [-0.866287, 3.747379, 12.153786], [6.471506, 2.101304, 10.291636], [0.599909, 4.939275, 9.924423], [-0.869332, 3.313003, 8.050316]]}}, {"cell": "clean Σ7(0001) twist boundary", "k_mesh": [5, 5, 1], "energy_eV": -210364.32520815844, "stress_GPa": [[0.4088, 0.0046, 0.0438], [0.0046, 0.4026, -0.0083], [0.0438, -0.0083, -0.0734]], "total_site_moment_bohr_magnetons": 0.0, "start_made_by": "relaxation in the learned potential PET-MAD", "start_angstrom": {"symbols": ["Ti", "Ti", "Ti", "Ti", "Ti", "Ti", "Ti", "Ti", "Ti", "Ti", "Ti", "Ti", "Ti", "Ti", "Ti", "Ti", "Ti", "Ti", "Ti", "Ti", "Ti", "Ti", "Ti", "Ti", "Ti", "Ti", "Ti", "Ti", "Ti", "Ti", "Ti", "Ti", "Ti", "Ti", "Ti", "Ti", "Ti", "Ti", "Ti", "Ti", "Ti", "Ti", "Ti", "Ti", "Ti", "Ti", "Ti", "Ti", "Ti", "Ti", "Ti", "Ti", "Ti", "Ti", "Ti", "Ti", "Ti", "Ti", "Ti", "Ti", "Ti", "Ti", "Ti", "Ti", "Ti", "Ti", "Ti", "Ti", "Ti", "Ti", "Ti", "Ti", "Ti", "Ti", "Ti", "Ti", "Ti", "Ti", "Ti", "Ti", "Ti", "Ti", "Ti", "Ti"], "cell": [[7.33775, 2.541871, 0.0], [1.46755, 7.625613, 0.0], [-0.807153, 4.109358, 27.962689]], "positions": [[0.026623, 4.550749, 22.176398], [5.825414, 6.242931, 24.492771], [1.443164, 7.153359, 22.154396], [-0.039264, 6.23098, 24.472934], [2.839313, 9.519885, 22.172895], [1.373653, 8.772107, 24.494245], [2.772875, 4.527202, 22.146873], [2.87773, 11.276286, 24.491378], [4.385766, 6.988224, 22.151148], [2.867953, 6.221687, 24.470263], [5.801226, 9.612466, 22.259482], [4.328165, 8.735731, 24.47146], [7.204472, 12.22364, 22.175711], [5.783534, 11.327519, 24.471704], [-0.05712, 4.52746, 26.816563], [8.087363, 9.731562, 1.180415], [1.414667, 7.071048, 26.822029], [0.752149, 2.10999, 1.174958], [2.874695, 9.606024, 26.821847], [2.220345, 4.650887, 1.187647], [4.339095, 12.153985, 26.8162], [3.68633, 7.198532, 1.180938], [4.343913, 7.060491, 26.81604], [3.691148, 2.105037, 1.180778], [5.809898, 9.608135, 26.809331], [5.155548, 4.652999, 1.175131], [7.278094, 12.149033, 26.82202], [6.615577, 7.187975, 1.174949], [2.20483, 8.016091, 3.504207], [8.003621, 9.708273, 5.82058], [2.246709, 2.931503, 3.525274], [0.825771, 2.035382, 5.821267], [3.702078, 5.523291, 3.525518], [2.229017, 4.646557, 5.737496], [5.16229, 8.037336, 3.526715], [3.644477, 7.270799, 5.84583], [5.152513, 2.982736, 3.5056], [5.257368, 9.73182, 5.850105], [6.65659, 5.486916, 3.502733], [5.19093, 4.739137, 5.824083], [8.069507, 8.028043, 3.524044], [6.587079, 7.105664, 5.842582], [1.187914, 5.883676, 19.805427], [6.852117, 8.249996, 17.506863], [4.00826, 4.930708, 19.802612], [2.271343, 4.645324, 17.484077], [0.864103, 8.848567, 19.831449], [6.462654, 11.196822, 17.506618], [3.422934, 7.851151, 19.801925], [1.804136, 7.528878, 17.486944], [6.150036, 6.64869, 19.827175], [4.536603, 6.490963, 17.485551], [3.073543, 10.793614, 19.823926], [-0.062819, 2.831692, 17.508059], [5.809677, 9.610839, 19.71884], [4.107738, 9.386911, 17.505388], [1.18703, 5.976793, 15.156475], [6.843214, 8.282229, 12.840503], [3.912207, 4.888755, 15.156302], [2.230226, 4.648986, 12.827987], [8.110665, 11.428146, 15.162122], [6.428339, 11.178031, 12.840684], [3.492051, 7.798444, 15.161759], [1.814521, 7.558761, 12.834696], [6.215722, 6.700261, 15.162282], [4.538192, 6.460579, 12.835219], [1.601905, 3.080992, 15.156294], [-0.080422, 2.830876, 12.834856], [5.800017, 9.610037, 15.168991], [4.118037, 9.370268, 12.840676], [1.178126, 6.009026, 10.490115], [6.842329, 8.375347, 8.191551], [3.922505, 4.872112, 10.49159], [2.220566, 4.648183, 8.278138], [8.093062, 11.42733, 10.488919], [4.9567, 3.465408, 8.173052], [3.493641, 7.768059, 10.511427], [1.880207, 7.610332, 8.169803], [6.226108, 6.730145, 10.510034], [4.607309, 6.407872, 8.195053], [1.567589, 3.0622, 10.49036], [7.16614, 5.410455, 8.165529], [5.7589, 9.613698, 10.512901], [4.021983, 9.328314, 8.194366]]}, "relaxed_by_dft_angstrom": {"symbols": ["Ti", "Ti", "Ti", "Ti", "Ti", "Ti", "Ti", "Ti", "Ti", "Ti", "Ti", "Ti", "Ti", "Ti", "Ti", "Ti", "Ti", "Ti", "Ti", "Ti", "Ti", "Ti", "Ti", "Ti", "Ti", "Ti", "Ti", "Ti", "Ti", "Ti", "Ti", "Ti", "Ti", "Ti", "Ti", "Ti", "Ti", "Ti", "Ti", "Ti", "Ti", "Ti", "Ti", "Ti", "Ti", "Ti", "Ti", "Ti", "Ti", "Ti", "Ti", "Ti", "Ti", "Ti", "Ti", "Ti", "Ti", "Ti", "Ti", "Ti", "Ti", "Ti", "Ti", "Ti", "Ti", "Ti", "Ti", "Ti", "Ti", "Ti", "Ti", "Ti", "Ti", "Ti", "Ti", "Ti", "Ti", "Ti", "Ti", "Ti", "Ti", "Ti", "Ti", "Ti"], "cell": [[7.33775, 2.541871, 0.0], [1.46755, 7.625613, 0.0], [-0.807153, 4.109358, 27.962689]], "positions": [[0.007538, 4.531087, 22.194856], [5.830472, 6.239214, 24.503041], [1.451933, 7.139139, 22.212168], [-0.025719, 6.205534, 24.46635], [2.840224, 9.545436, 22.193443], [1.378052, 8.770845, 24.504069], [2.784829, 4.533236, 22.210653], [2.882158, 11.272352, 24.502992], [4.376082, 6.989799, 22.211891], [2.869798, 6.218972, 24.490351], [5.806058, 9.609981, 22.290383], [4.308313, 8.737464, 24.465899], [7.233891, 12.211301, 22.194242], [5.804477, 11.345759, 24.466899], [-0.050602, 4.526741, 26.825124], [8.080845, 9.732282, 1.171854], [1.408092, 7.073894, 26.839852], [0.749481, 2.105907, 1.159146], [2.868053, 9.599207, 26.83786], [2.221505, 4.652288, 1.194995], [4.342495, 12.149384, 26.834923], [3.684075, 7.195319, 1.170644], [4.346168, 7.063703, 26.826334], [3.687748, 2.109639, 1.162055], [5.808738, 9.606734, 26.801983], [5.16219, 4.659815, 1.159118], [7.280762, 12.153115, 26.837832], [6.622151, 7.185128, 1.157126], [2.199771, 8.019809, 3.493937], [8.022705, 9.727936, 5.802122], [2.225766, 2.913264, 3.530079], [0.796352, 2.047722, 5.802736], [3.72193, 5.521559, 3.531079], [2.224185, 4.649041, 5.706595], [5.160445, 8.040051, 3.506627], [3.654161, 7.269223, 5.785087], [5.148085, 2.986671, 3.493986], [5.245414, 9.725786, 5.786325], [6.652191, 5.488178, 3.492909], [5.190019, 4.713587, 5.803535], [8.055962, 8.053489, 3.530628], [6.578311, 7.119883, 5.78481], [1.196551, 5.907739, 19.784879], [6.871194, 8.244237, 17.512423], [3.976363, 4.930169, 19.78408], [2.26679, 4.645786, 17.474254], [0.855242, 8.858607, 19.767669], [6.449977, 11.221532, 17.511423], [3.433357, 7.825809, 19.783466], [1.798564, 7.526868, 17.47533], [6.159613, 6.646559, 19.766432], [4.530526, 6.489388, 17.475281], [3.060123, 10.783664, 19.766154], [-0.06554, 2.829856, 17.487971], [5.804268, 9.610326, 19.68794], [4.085717, 9.368309, 17.511972], [1.190667, 5.967999, 15.140462], [6.839576, 8.291023, 12.856516], [3.911244, 4.893536, 15.140491], [2.229669, 4.650717, 12.820639], [8.1058, 11.425136, 15.143399], [6.421177, 11.177827, 12.858508], [3.485732, 7.800195, 15.153199], [1.815423, 7.554941, 12.844989], [6.21482, 6.704081, 15.151989], [4.544511, 6.458828, 12.843779], [1.609066, 3.081195, 15.13847], [-0.075557, 2.833887, 12.853579], [5.800575, 9.608305, 15.176339], [4.118999, 9.365486, 12.856487], [1.159049, 6.014785, 10.484555], [6.833692, 8.351283, 8.212099], [3.944527, 4.890713, 10.485006], [2.225975, 4.648697, 8.309038], [8.095783, 11.429166, 10.509007], [4.970121, 3.475358, 8.230824], [3.499718, 7.769634, 10.521697], [1.87063, 7.612464, 8.230546], [6.23168, 6.732154, 10.521648], [4.596886, 6.433213, 8.213512], [1.580266, 3.03749, 10.485555], [7.175001, 5.400415, 8.229309], [5.763454, 9.613237, 10.522724], [4.05388, 9.328853, 8.212898]]}}, {"cell": "Σ7(0001) twist boundary with one P", "site": "in place of one Ti, 0.2 Å from site 3, with like sites only 2.95 Å apart, 12 neighbours at 2.71–2.95 Å and the next at 4.14", "energy_from_the_grain_eV": -0.254, "k_mesh": [5, 5, 1], "energy_eV": -208621.25703119978, "stress_GPa": [[1.2164, 0.0472, 0.1729], [0.0472, 1.1995, -0.3769], [0.1729, -0.3769, 0.6833]], "total_site_moment_bohr_magnetons": 0.0, "start_made_by": "relaxation in the learned potential PET-MAD", "start_angstrom": {"symbols": ["Ti", "Ti", "Ti", "Ti", "Ti", "Ti", "Ti", "Ti", "Ti", "Ti", "Ti", "Ti", "Ti", "Ti", "Ti", "Ti", "Ti", "Ti", "Ti", "Ti", "Ti", "Ti", "Ti", "Ti", "Ti", "Ti", "Ti", "Ti", "Ti", "Ti", "Ti", "P", "Ti", "Ti", "Ti", "Ti", "Ti", "Ti", "Ti", "Ti", "Ti", "Ti", "Ti", "Ti", "Ti", "Ti", "Ti", "Ti", "Ti", "Ti", "Ti", "Ti", "Ti", "Ti", "Ti", "Ti", "Ti", "Ti", "Ti", "Ti", "Ti", "Ti", "Ti", "Ti", "Ti", "Ti", "Ti", "Ti", "Ti", "Ti", "Ti", "Ti", "Ti", "Ti", "Ti", "Ti", "Ti", "Ti", "Ti", "Ti", "Ti", "Ti", "Ti", "Ti"], "cell": [[7.33775, 2.541871, 0.0], [1.46755, 7.625613, 0.0], [-0.807153, 4.109358, 27.962689]], "positions": [[0.031736, 4.417756, 22.18588], [5.856632, 6.132276, 24.519712], [1.503587, 7.06073, 22.219602], [0.024138, 6.083577, 24.484346], [2.880162, 9.475236, 22.214199], [1.414995, 8.656268, 24.530567], [2.839677, 4.418437, 22.283625], [2.906746, 11.160511, 24.545922], [4.395412, 6.910481, 22.186894], [2.909846, 6.111891, 24.518914], [5.850851, 9.495274, 22.308789], [4.350458, 8.627407, 24.499179], [7.238378, 12.11755, 22.245546], [5.84448, 11.214517, 24.50913], [-0.004566, 4.386584, 26.863222], [8.132631, 9.584224, 1.202978], [1.446778, 6.926809, 26.874618], [0.806321, 1.932906, 1.247882], [2.922519, 9.451054, 26.878062], [2.308293, 4.466386, 1.254172], [4.391694, 11.999409, 26.879101], [3.715057, 6.998461, 1.222519], [4.384934, 6.921673, 26.86238], [3.714961, 1.928932, 1.196288], [5.863434, 9.454182, 26.847863], [5.219182, 4.517502, 1.22285], [7.337351, 12.020434, 26.876769], [6.706628, 7.002692, 1.190072], [2.302523, 7.90121, 3.580941], [8.133142, 9.527366, 5.723412], [2.204012, 2.704537, 3.628234], [0.799527, 1.864668, 5.86312], [3.77989, 5.289238, 3.642219], [2.234441, 4.328204, 5.842776], [5.261229, 7.775167, 3.48746], [3.702655, 7.094959, 5.773266], [5.146328, 2.765439, 3.502171], [5.280792, 9.460166, 5.713367], [6.737671, 5.228079, 3.59855], [5.346501, 4.415399, 5.87855], [8.181758, 7.9018, 3.526937], [6.70424, 6.969764, 5.71484], [1.148004, 5.980805, 19.752132], [6.82569, 8.37268, 17.495663], [3.931302, 5.030189, 19.812597], [2.228066, 4.749037, 17.480441], [0.854618, 8.949735, 19.779344], [6.419607, 11.349255, 17.515026], [3.427999, 7.901077, 19.7801], [1.763382, 7.642071, 17.470104], [6.139105, 6.764324, 19.716014], [4.486935, 6.595901, 17.453969], [3.034016, 10.849706, 19.810425], [-0.094788, 2.941657, 17.482888], [5.774844, 9.725313, 19.690185], [4.054884, 9.481809, 17.50195], [1.153984, 6.114645, 15.121644], [6.788412, 8.466307, 12.837073], [3.8677, 5.039694, 15.125486], [2.164846, 4.825758, 12.806477], [8.061631, 11.567845, 15.125906], [6.373842, 11.34768, 12.839248], [3.446013, 7.951071, 15.126682], [1.767989, 7.72839, 12.807867], [6.172229, 6.846426, 15.126291], [4.496311, 6.6536, 12.817254], [1.565129, 3.226254, 15.121895], [-0.125608, 3.006382, 12.824737], [5.754219, 9.761437, 15.154595], [4.060012, 9.541313, 12.817718], [1.060628, 6.257922, 10.451679], [6.754149, 8.495314, 8.098162], [3.874163, 5.12334, 10.503772], [2.168412, 5.04966, 8.334451], [8.050285, 11.653517, 10.456409], [4.767083, 3.681598, 8.351196], [3.410502, 7.976342, 10.422028], [1.743329, 7.880059, 8.122363], [6.205954, 6.9176, 10.476032], [4.611065, 6.617635, 8.223078], [1.563181, 3.250076, 10.425838], [7.239553, 5.578851, 8.158337], [5.690084, 9.763915, 10.48388], [3.97711, 9.589256, 8.107099]]}, "relaxed_by_dft_angstrom": {"symbols": ["Ti", "Ti", "Ti", "Ti", "Ti", "Ti", "Ti", "Ti", "Ti", "Ti", "Ti", "Ti", "Ti", "Ti", "Ti", "Ti", "Ti", "Ti", "Ti", "Ti", "Ti", "Ti", "Ti", "Ti", "Ti", "Ti", "Ti", "Ti", "Ti", "Ti", "Ti", "P", "Ti", "Ti", "Ti", "Ti", "Ti", "Ti", "Ti", "Ti", "Ti", "Ti", "Ti", "Ti", "Ti", "Ti", "Ti", "Ti", "Ti", "Ti", "Ti", "Ti", "Ti", "Ti", "Ti", "Ti", "Ti", "Ti", "Ti", "Ti", "Ti", "Ti", "Ti", "Ti", "Ti", "Ti", "Ti", "Ti", "Ti", "Ti", "Ti", "Ti", "Ti", "Ti", "Ti", "Ti", "Ti", "Ti", "Ti", "Ti", "Ti", "Ti", "Ti", "Ti"], "cell": [[7.33775, 2.541871, 0.0], [1.46755, 7.625613, 0.0], [-0.807153, 4.109358, 27.962689]], "positions": [[0.033904, 4.411639, 22.186037], [5.859841, 6.114373, 24.507151], [1.502056, 7.030967, 22.252394], [0.019086, 6.074913, 24.486231], [2.887236, 9.462986, 22.222102], [1.422024, 8.647764, 24.523931], [2.851367, 4.414411, 22.274048], [2.913425, 11.156234, 24.54402], [4.400037, 6.899905, 22.185473], [2.926586, 6.109884, 24.513391], [5.851567, 9.482994, 22.305133], [4.359908, 8.6156, 24.496845], [7.254049, 12.090212, 22.231929], [5.849475, 11.201948, 24.502272], [-0.009522, 4.377351, 26.867352], [8.137169, 9.592662, 1.209309], [1.450778, 6.921861, 26.873308], [0.801775, 1.940805, 1.221309], [2.926013, 9.453389, 26.864033], [2.308846, 4.46962, 1.222981], [4.386819, 11.998596, 26.881574], [3.70769, 7.009455, 1.218643], [4.391822, 6.923206, 26.865378], [3.713713, 1.940545, 1.199726], [5.864836, 9.456167, 26.854155], [5.216289, 4.519225, 1.215256], [7.330833, 12.017262, 26.871931], [6.696275, 7.001967, 1.198958], [2.312492, 7.926934, 3.593431], [8.114215, 9.55008, 5.72057], [2.182736, 2.751158, 3.606307], [0.858788, 1.877472, 5.887689], [3.779441, 5.307119, 3.614461], [2.222306, 4.402164, 5.80512], [5.254274, 7.823104, 3.497302], [3.728181, 7.114884, 5.79707], [5.135365, 2.790876, 3.509663], [5.213868, 9.525206, 5.753571], [6.723971, 5.22013, 3.589422], [5.329017, 4.456961, 5.886392], [8.198862, 7.894232, 3.501129], [6.723593, 6.967051, 5.717486], [1.140873, 6.016797, 19.765549], [6.819056, 8.386482, 17.501063], [3.927961, 5.039945, 19.8169], [2.220669, 4.762065, 17.491139], [0.831749, 8.973881, 19.748961], [6.409694, 11.350303, 17.51244], [3.422654, 7.920088, 19.773283], [1.76353, 7.655482, 17.473418], [6.140193, 6.780912, 19.726304], [4.484077, 6.601434, 17.452652], [3.025125, 10.870246, 19.81391], [-0.087684, 2.949363, 17.485265], [5.762613, 9.740376, 19.697023], [4.054319, 9.494287, 17.501971], [1.147656, 6.115009, 15.134821], [6.788097, 8.445935, 12.843154], [3.864789, 5.037776, 15.127084], [2.162894, 4.820164, 12.815462], [8.057704, 11.568789, 15.124046], [6.378867, 11.331394, 12.837844], [3.445938, 7.948376, 15.129175], [1.766384, 7.717561, 12.811539], [6.16999, 6.845123, 15.131797], [4.499532, 6.645083, 12.81363], [1.564173, 3.225765, 15.130045], [-0.124255, 2.996879, 12.821166], [5.750382, 9.761163, 15.154681], [4.057806, 9.532816, 12.824636], [1.062291, 6.234081, 10.471394], [6.7613, 8.506996, 8.067373], [3.858859, 5.088774, 10.510918], [2.164751, 4.997501, 8.316532], [8.07664, 11.636731, 10.446732], [4.797091, 3.664573, 8.331719], [3.416219, 7.94392, 10.439559], [1.774819, 7.834023, 8.128528], [6.213535, 6.89461, 10.474068], [4.619775, 6.570523, 8.21247], [1.548674, 3.230365, 10.432406], [7.216488, 5.585909, 8.125253], [5.693019, 9.729096, 10.502332], [3.983638, 9.550695, 8.162233]]}}, {"cell": "Σ7(0001) twist boundary with one P", "site": "in place of one Ti, 0.3 Å from site 1, with like sites only 2.60 Å apart, 10 neighbours at 2.39–2.85 Å and the next at 3.97", "energy_from_the_grain_eV": -0.186, "k_mesh": [5, 5, 1], "energy_eV": -208621.20312015963, "stress_GPa": [[1.1638, 0.0148, 0.0018], [0.0148, 1.1786, 0.0362], [0.0018, 0.0362, 0.0982]], "total_site_moment_bohr_magnetons": 0.0, "start_made_by": "relaxation in the learned potential PET-MAD", "start_angstrom": {"symbols": ["Ti", "Ti", "Ti", "Ti", "Ti", "Ti", "Ti", "Ti", "Ti", "Ti", "Ti", "Ti", "Ti", "Ti", "Ti", "Ti", "Ti", "Ti", "Ti", "Ti", "Ti", "Ti", "Ti", "Ti", "Ti", "Ti", "Ti", "Ti", "Ti", "Ti", "Ti", "Ti", "Ti", "Ti", "Ti", "Ti", "Ti", "Ti", "Ti", "Ti", "Ti", "Ti", "Ti", "Ti", "Ti", "Ti", "Ti", "Ti", "Ti", "Ti", "Ti", "Ti", "Ti", "Ti", "Ti", "Ti", "Ti", "Ti", "Ti", "Ti", "Ti", "Ti", "Ti", "Ti", "Ti", "Ti", "Ti", "Ti", "Ti", "Ti", "Ti", "Ti", "Ti", "P", "Ti", "Ti", "Ti", "Ti", "Ti", "Ti", "Ti", "Ti", "Ti", "Ti"], "cell": [[7.33775, 2.541871, 0.0], [1.46755, 7.625613, 0.0], [-0.807153, 4.109358, 27.962689]], "positions": [[0.004312, 4.538732, 22.199668], [5.827258, 6.248564, 24.505794], [1.448665, 7.14173, 22.217289], [-0.031254, 6.21669, 24.469396], [2.836957, 9.547631, 22.192426], [1.374423, 8.781529, 24.510113], [2.781724, 4.538035, 22.20965], [2.880184, 11.279528, 24.50387], [4.376549, 6.990187, 22.212637], [2.863786, 6.229073, 24.49317], [5.802888, 9.617636, 22.2923], [4.303539, 8.745514, 24.467505], [7.23468, 12.215986, 22.194402], [5.801638, 11.358169, 24.468753], [-0.048254, 4.541917, 26.825264], [8.090878, 9.740074, 1.167917], [1.403131, 7.090083, 26.843925], [0.748397, 2.132313, 1.150355], [2.863711, 9.605469, 26.840782], [2.219511, 4.668701, 1.238508], [4.34041, 12.160662, 26.833357], [3.698171, 7.192147, 1.16885], [4.346962, 7.070614, 26.825825], [3.664055, 2.122869, 1.156092], [5.800166, 9.619349, 26.801669], [5.148415, 4.669728, 1.154122], [7.282933, 12.164701, 26.8419], [6.631328, 7.222162, 1.154797], [2.224681, 8.06931, 3.455722], [8.059856, 9.766446, 5.742421], [2.238276, 2.988353, 3.571017], [0.766718, 2.093652, 5.710479], [3.66593, 5.517107, 3.576944], [2.2298, 4.665435, 6.203437], [5.15858, 8.052233, 3.490778], [3.644154, 7.290217, 5.753218], [5.172084, 2.959461, 3.453295], [5.250115, 9.75173, 5.726058], [6.609649, 5.508111, 3.450552], [5.186393, 4.689332, 5.729965], [8.098292, 8.032043, 3.58234], [6.569163, 7.125557, 5.741862], [1.205036, 5.904971, 19.789469], [6.875387, 8.236512, 17.516426], [3.984021, 4.924485, 19.785547], [2.269344, 4.639509, 17.477146], [0.86102, 8.855072, 19.771116], [6.451806, 11.210902, 17.513852], [3.438364, 7.822648, 19.783034], [1.803953, 7.521824, 17.478537], [6.168123, 6.639068, 19.77179], [4.533434, 6.483281, 17.47861], [3.070973, 10.776482, 19.764013], [-0.065928, 2.823378, 17.491522], [5.811338, 9.601578, 19.690158], [4.088983, 9.36154, 17.513374], [1.197485, 5.971546, 15.149663], [6.841026, 8.249359, 12.86778], [3.92405, 4.878422, 15.150002], [2.233903, 4.634337, 12.843652], [8.110172, 11.417488, 15.140751], [6.451252, 11.162314, 12.842521], [3.487819, 7.791558, 15.15351], [1.809251, 7.567733, 12.831114], [6.22019, 6.69418, 15.153396], [4.521023, 6.4594, 12.851184], [1.601277, 3.06941, 15.146562], [-0.086143, 2.802768, 12.836449], [5.805981, 9.604032, 15.177008], [4.144084, 9.368955, 12.863641], [1.193024, 5.96582, 10.537724], [6.92306, 8.273255, 8.20468], [3.906444, 4.86744, 10.531229], [2.235443, 4.653759, 8.653565], [8.101231, 11.416088, 10.417538], [4.849056, 3.530475, 8.191893], [3.510506, 7.855065, 10.517883], [1.887567, 7.434882, 8.212053], [6.152099, 6.66886, 10.515892], [4.519262, 6.381246, 8.189294], [1.60258, 3.066544, 10.52137], [7.310821, 5.454695, 8.192116], [5.853582, 9.551097, 10.519619], [4.092139, 9.393845, 8.189863]]}, "relaxed_by_dft_angstrom": {"symbols": ["Ti", "Ti", "Ti", "Ti", "Ti", "Ti", "Ti", "Ti", "Ti", "Ti", "Ti", "Ti", "Ti", "Ti", "Ti", "Ti", "Ti", "Ti", "Ti", "Ti", "Ti", "Ti", "Ti", "Ti", "Ti", "Ti", "Ti", "Ti", "Ti", "Ti", "Ti", "Ti", "Ti", "Ti", "Ti", "Ti", "Ti", "Ti", "Ti", "Ti", "Ti", "Ti", "Ti", "Ti", "Ti", "Ti", "Ti", "Ti", "Ti", "Ti", "Ti", "Ti", "Ti", "Ti", "Ti", "Ti", "Ti", "Ti", "Ti", "Ti", "Ti", "Ti", "Ti", "Ti", "Ti", "Ti", "Ti", "Ti", "Ti", "Ti", "Ti", "Ti", "Ti", "P", "Ti", "Ti", "Ti", "Ti", "Ti", "Ti", "Ti", "Ti", "Ti", "Ti"], "cell": [[7.33775, 2.541871, 0.0], [1.46755, 7.625613, 0.0], [-0.807153, 4.109358, 27.962689]], "positions": [[0.009591, 4.537203, 22.193113], [5.833247, 6.246104, 24.506306], [1.456454, 7.141139, 22.215756], [-0.026218, 6.213015, 24.471441], [2.848218, 9.548922, 22.199086], [1.380552, 8.776727, 24.51046], [2.789441, 4.539097, 22.213957], [2.883333, 11.28033, 24.503676], [4.378451, 6.99431, 22.217705], [2.871451, 6.227181, 24.489068], [5.809676, 9.613717, 22.289943], [4.314487, 8.74428, 24.471998], [7.241766, 12.212419, 22.19571], [5.807076, 11.350912, 24.46892], [-0.046509, 4.539372, 26.83129], [8.088753, 9.736539, 1.182452], [1.404821, 7.08788, 26.848242], [0.750568, 2.127827, 1.165929], [2.866902, 9.604873, 26.845281], [2.217627, 4.66523, 1.246448], [4.342885, 12.158234, 26.833587], [3.691262, 7.185431, 1.173133], [4.34881, 7.069108, 26.834816], [3.661923, 2.12489, 1.162292], [5.805489, 9.619515, 26.809322], [5.147861, 4.670632, 1.166091], [7.285747, 12.164983, 26.844661], [6.635004, 7.219099, 1.158484], [2.216228, 8.072412, 3.471024], [8.03804, 9.761117, 5.788206], [2.218486, 3.010558, 3.575829], [0.763368, 2.080951, 5.762946], [3.648134, 5.497421, 3.57637], [2.219345, 4.666117, 6.19501], [5.153799, 8.04957, 3.489719], [3.654111, 7.285428, 5.758462], [5.17091, 2.966085, 3.46546], [5.23103, 9.740855, 5.733839], [6.605335, 5.50494, 3.462628], [5.180694, 4.709091, 5.764576], [8.118116, 8.034831, 3.580261], [6.568474, 7.143382, 5.747455], [1.192553, 5.905972, 19.783851], [6.869051, 8.241669, 17.504693], [3.97468, 4.921585, 19.781101], [2.26639, 4.637992, 17.478059], [0.851163, 8.85672, 19.762393], [6.450969, 11.205374, 17.509652], [3.435878, 7.819366, 19.786953], [1.807291, 7.524666, 17.47572], [6.161771, 6.643682, 19.765478], [4.534195, 6.481939, 17.472606], [3.05584, 10.777296, 19.764893], [-0.070866, 2.827764, 17.490315], [5.800526, 9.60398, 19.688751], [4.086318, 9.361718, 17.506656], [1.191507, 5.980191, 15.147028], [6.842664, 8.245137, 12.843168], [3.936194, 4.876743, 15.148549], [2.238388, 4.63475, 12.882707], [8.111338, 11.414252, 15.141365], [6.452294, 11.16016, 12.820416], [3.486961, 7.783411, 15.140997], [1.820112, 7.566505, 12.805947], [6.226186, 6.693474, 15.137971], [4.522798, 6.464518, 12.829805], [1.595862, 3.057242, 15.146191], [-0.084466, 2.808697, 12.813948], [5.800675, 9.606994, 15.16298], [4.156239, 9.369476, 12.842242], [1.207244, 5.906001, 10.551725], [6.979625, 8.269183, 8.177094], [3.859337, 4.884653, 10.546773], [2.238769, 4.634773, 8.584038], [8.102484, 11.417913, 10.445703], [4.854646, 3.576586, 8.204703], [3.516728, 7.883891, 10.490306], [1.857029, 7.423621, 8.229854], [6.127968, 6.656264, 10.483932], [4.466488, 6.3405, 8.169386], [1.647233, 3.097877, 10.544862], [7.349533, 5.453256, 8.215117], [5.884931, 9.538716, 10.491766], [4.07363, 9.468368, 8.164329]]}}, {"cell": "Σ7(0001) twist boundary with one P", "site": "interstitial, 8 neighbours at 2.36–2.79 Å and the next at 3.68", "energy_from_the_grain_eV": 0.099, "k_mesh": [5, 5, 1], "energy_eV": -211125.27241896433, "stress_GPa": [[-0.6504, 0.2983, -0.2516], [0.2983, -0.9779, 0.0492], [-0.2516, 0.0492, -0.7849]], "total_site_moment_bohr_magnetons": 0.0, "start_made_by": "relaxation in the learned potential PET-MAD", "start_angstrom": {"symbols": ["Ti", "Ti", "Ti", "Ti", "Ti", "Ti", "Ti", "Ti", "Ti", "Ti", "Ti", "Ti", "Ti", "Ti", "Ti", "Ti", "Ti", "Ti", "Ti", "Ti", "Ti", "Ti", "Ti", "Ti", "Ti", "Ti", "Ti", "Ti", "Ti", "Ti", "Ti", "Ti", "Ti", "Ti", "Ti", "Ti", "Ti", "Ti", "Ti", "Ti", "Ti", "Ti", "Ti", "Ti", "Ti", "Ti", "Ti", "Ti", "Ti", "Ti", "Ti", "Ti", "Ti", "Ti", "Ti", "Ti", "Ti", "Ti", "Ti", "Ti", "Ti", "Ti", "Ti", "Ti", "Ti", "Ti", "Ti", "Ti", "Ti", "Ti", "Ti", "Ti", "Ti", "Ti", "Ti", "Ti", "Ti", "Ti", "Ti", "Ti", "Ti", "Ti", "Ti", "Ti", "P"], "cell": [[7.33775, 2.541871, 0.0], [1.46755, 7.625613, 0.0], [-0.807153, 4.109358, 27.962689]], "positions": [[0.111523, 4.498594, 22.280049], [5.985896, 6.309464, 24.600878], [1.707498, 7.141603, 22.421627], [0.096512, 6.280069, 24.471949], [3.247379, 9.737428, 22.168296], [1.616223, 8.917146, 24.510292], [2.978817, 4.72044, 22.256659], [3.058262, 11.420524, 24.528486], [4.643175, 7.263189, 22.304701], [3.123015, 6.309093, 24.570371], [6.32409, 9.810912, 21.839334], [4.527541, 8.897402, 24.48042], [7.394722, 12.3428, 22.254557], [6.001108, 11.366431, 24.440689], [0.127423, 4.624242, 26.860501], [8.214343, 9.809721, 1.186093], [1.562794, 7.162822, 26.845747], [0.884121, 2.187002, 1.166197], [3.025809, 9.695368, 26.840577], [2.363793, 4.729899, 1.197384], [4.536355, 12.229993, 26.851177], [3.822757, 7.271573, 1.187092], [4.506511, 7.182197, 26.867011], [3.815939, 2.183343, 1.171296], [5.972682, 9.689561, 26.786422], [5.292063, 4.740068, 1.177095], [7.442178, 12.222596, 26.851007], [6.759432, 7.261719, 1.162342], [2.304314, 8.078902, 3.503196], [8.087534, 9.760759, 5.775395], [2.328548, 2.983431, 3.525357], [0.870458, 2.116763, 5.784652], [3.837119, 5.590836, 3.542105], [2.326031, 4.705779, 5.70391], [5.260727, 8.106505, 3.508895], [3.730449, 7.340843, 5.803894], [5.244838, 3.042735, 3.505001], [5.298675, 9.76818, 5.805296], [6.748573, 5.54153, 3.481132], [5.27934, 4.735695, 5.823845], [8.169294, 8.109853, 3.524505], [6.671556, 7.16639, 5.735759], [1.01622, 5.750673, 20.000709], [6.690182, 8.13933, 17.479673], [4.086106, 4.213038, 19.78585], [2.118868, 4.713645, 17.486087], [1.304342, 8.737154, 20.077902], [6.178874, 11.186735, 17.274758], [3.269531, 6.760852, 19.945252], [1.583398, 7.46979, 17.560375], [6.059465, 6.316184, 19.81473], [4.385729, 6.452427, 17.465222], [2.946274, 10.781729, 19.601385], [-0.279682, 2.809831, 17.418508], [4.869812, 8.811504, 19.734659], [3.787792, 9.297481, 17.368716], [0.999991, 5.958249, 15.150715], [6.703682, 8.269426, 12.822396], [3.730846, 4.910065, 15.0785], [2.082086, 4.646949, 12.796597], [7.987068, 11.389636, 15.137288], [6.2863, 11.16605, 12.838124], [3.284306, 7.754009, 15.145177], [1.669489, 7.530832, 12.829082], [6.039948, 6.656531, 15.113511], [4.412092, 6.467191, 12.808839], [1.467758, 3.103088, 15.114267], [-0.211683, 2.816495, 12.82476], [5.615895, 9.528988, 15.131791], [3.962732, 9.360512, 12.825801], [1.042629, 6.027869, 10.457592], [6.735005, 8.365958, 8.182116], [3.821179, 4.893318, 10.477919], [2.121254, 4.664996, 8.293903], [7.990633, 11.435774, 10.494591], [4.869632, 3.512669, 8.261104], [3.388752, 7.776137, 10.503266], [1.798734, 7.640433, 8.226586], [6.132548, 6.728959, 10.487916], [4.513083, 6.420599, 8.226128], [1.473445, 3.04286, 10.466471], [7.100507, 5.408193, 8.179399], [5.65621, 9.609057, 10.516375], [3.998063, 9.34854, 8.194238], [6.917436, 9.924184, 19.188853]]}, "relaxed_by_dft_angstrom": {"symbols": ["Ti", "Ti", "Ti", "Ti", "Ti", "Ti", "Ti", "Ti", "Ti", "Ti", "Ti", "Ti", "Ti", "Ti", "Ti", "Ti", "Ti", "Ti", "Ti", "Ti", "Ti", "Ti", "Ti", "Ti", "Ti", "Ti", "Ti", "Ti", "Ti", "Ti", "Ti", "Ti", "Ti", "Ti", "Ti", "Ti", "Ti", "Ti", "Ti", "Ti", "Ti", "Ti", "Ti", "Ti", "Ti", "Ti", "Ti", "Ti", "Ti", "Ti", "Ti", "Ti", "Ti", "Ti", "Ti", "Ti", "Ti", "Ti", "Ti", "Ti", "Ti", "Ti", "Ti", "Ti", "Ti", "Ti", "Ti", "Ti", "Ti", "Ti", "Ti", "Ti", "Ti", "Ti", "Ti", "Ti", "Ti", "Ti", "Ti", "Ti", "Ti", "Ti", "Ti", "Ti", "P"], "cell": [[7.33775, 2.541871, 0.0], [1.46755, 7.625613, 0.0], [-0.807153, 4.109358, 27.962689]], "positions": [[0.015456, 4.422243, 22.324171], [5.903153, 6.276317, 24.610821], [1.623167, 7.030844, 22.412814], [0.036144, 6.258136, 24.503144], [3.224011, 9.753468, 22.113559], [1.591735, 8.896755, 24.459316], [2.914873, 4.662542, 22.299105], [3.006271, 11.399934, 24.560202], [4.483417, 7.18487, 22.210868], [3.087523, 6.26003, 24.591072], [6.223204, 9.668503, 21.873971], [4.508697, 8.85712, 24.42858], [7.256217, 12.293369, 22.283161], [5.936661, 11.279987, 24.498945], [0.092137, 4.600187, 26.866936], [8.19818, 9.803147, 1.17865], [1.530525, 7.155615, 26.821477], [0.878055, 2.186259, 1.161488], [3.006656, 9.670857, 26.812021], [2.35217, 4.733291, 1.181226], [4.511457, 12.214138, 26.864916], [3.817449, 7.261515, 1.179834], [4.480666, 7.169331, 26.862869], [3.797858, 2.190332, 1.179001], [5.926774, 9.66164, 26.805535], [5.276711, 4.736785, 1.172192], [7.418686, 12.190074, 26.828672], [6.756411, 7.260557, 1.17178], [2.314801, 8.098327, 3.499796], [8.119496, 9.802855, 5.782605], [2.336141, 3.010842, 3.514748], [0.891224, 2.149032, 5.767612], [3.832044, 5.600801, 3.525094], [2.337156, 4.732187, 5.700521], [5.255315, 8.12897, 3.509188], [3.749505, 7.356413, 5.78275], [5.255407, 3.056076, 3.506529], [5.312449, 9.799391, 5.798691], [6.749377, 5.560411, 3.479498], [5.28146, 4.774097, 5.82177], [8.178393, 8.129963, 3.528862], [6.683829, 7.210106, 5.737695], [1.003069, 5.62693, 20.119611], [6.793427, 8.181216, 17.414155], [4.150299, 4.093634, 19.984234], [2.183739, 4.829879, 17.452801], [1.387974, 8.706337, 20.2369], [6.195233, 11.215995, 17.37241], [3.246071, 6.64589, 19.769033], [1.654731, 7.547624, 17.545335], [6.090186, 6.242827, 19.957618], [4.462123, 6.536993, 17.347104], [3.04413, 10.76369, 19.55061], [-0.27217, 2.866947, 17.444815], [4.916138, 8.712408, 19.661144], [3.902535, 9.333928, 17.296608], [1.070549, 6.025848, 15.138093], [6.728398, 8.296788, 12.800604], [3.780179, 4.904497, 15.089256], [2.096282, 4.676378, 12.794829], [7.992258, 11.449938, 15.190005], [6.320179, 11.199, 12.834212], [3.288861, 7.796702, 15.116157], [1.678278, 7.577438, 12.817766], [6.079799, 6.723532, 15.087369], [4.42173, 6.495822, 12.793775], [1.461491, 3.171825, 15.137213], [-0.189423, 2.840506, 12.821494], [5.675562, 9.582718, 15.134308], [3.988291, 9.409574, 12.826075], [1.055669, 6.031335, 10.457292], [6.733456, 8.365192, 8.189062], [3.817457, 4.907358, 10.477533], [2.119595, 4.664869, 8.285726], [7.991002, 11.46375, 10.489321], [4.867252, 3.527596, 8.245908], [3.398833, 7.806124, 10.505236], [1.778466, 7.637312, 8.249411], [6.129547, 6.736291, 10.475839], [4.489325, 6.428968, 8.219869], [1.476791, 3.063185, 10.463468], [7.093167, 5.414412, 8.180081], [5.660485, 9.627802, 10.514551], [3.9886, 9.354812, 8.185952], [7.005524, 9.880157, 19.203851]]}}], "run_times": ["r²SCAN lattice constants in the DFT code (2 atoms): 86 s on 16 vCPUs (Intel Xeon).", "r²SCAN equation of state in the DFT code (2 atoms): 23 s on 16 vCPUs (Intel Xeon).", "vibrations with the learned potential PET-MAD (96 atoms): 45 s on 16 vCPUs (AMD EPYC).", "search for sites, and vibrations, with the learned potential PET-MAD, 4 runs (84 to 112 atoms): 208 to 589 s each on 16 vCPUs (AMD EPYC).", "r²SCAN relaxation, 15 runs (84 to 113 atoms): 31 to 1,391 s each on 16 vCPUs (AMD EPYC, Intel Xeon).", "r²SCAN relaxation (97 atoms): 1,443 s on 60 vCPUs (Intel Xeon).", "search for the boundary's structure with the learned potential PET-MAD, 3 runs (84 to 112 atoms): 113 to 236 s each on 16 vCPUs (AMD EPYC, Intel Xeon)."]}